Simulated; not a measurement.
{"series": "Added O atoms in amorphous In–Ga–Zn oxides in which Zn is 1/2 of the cations", "what_changes": "how much of the rest is Ga, in place of In, and the rate of cooling where the members' names differ in it", "about": "These values are gathered from the members' own records, and the series may have further members that aren't given here. A pair of members is compared in the methods that have both. The methods disagree on it if two put it in opposite orders, each by more than any stated margin, and it's otherwise too close to tell if one is within that margin. Signs are counted likewise. A percentage is null where the mean size is within the margin. Agreement between methods doesn't show that they're right.", "quantities": [{"quantity": "the mean over sites of the barrier of the lowest hop found at charge −2 (the spare oxide ion moves on), in eV", "methods_and_checks": ["Plane-wave PAW DFT in our DFT code, in periodic amorphous cells of about 72 metal atoms that a learned potential quenched and r²SCAN relaxed. r²SCAN found the structures, and the hybrids are single points there. DD-PBE0 has 1/ε∞ of exact exchange, and HISS is a double range-separated hybrid. Each site is an O that was chosen at random, apart from its cell's others. \"HSE06, relaxed\" is no single point, but has each structure converged again in HSE06. At each charge DFT relaxed starting structures about the site. Where a first round of those gave a form of the wanted sort, with an even number of electrons, a learned potential proposed more. The lowest form of that sort was taken, which needn't be the lowest in the cell. Where hops were searched, it then settled, step by step, into any lower minimum that it reaches with its charge kept, either over less than 0.2 eV or, if that minimum is no hop away, by a way no higher than its lowest hop. The film wasn't annealed about it. At −2 the added O is an oxide ion like the rest, and is taken to be the one that is left over when all O are matched to the perfect film's sites by the least movement. At 0 two O are bonded, as a peroxide. The first starts lay within about 3.5 Å of the chosen O, and were followed wherever they relaxed to. The charge −1, which has one hole within 4.2 Å of the added O, was searched from their forms. A single hole counts as trapped if two atoms have at least 0.45 of its spin in r²SCAN, by Hirshfeld's moments. r²SCAN tends to spread a hole, and to distort the film too little about it. It may find none where a hybrid would, and the hybrids' single points may bind one too weakly. That, or a missed form, would make the correlation energy U too low. So a hole was also relaxed in HSE06 directly, with the metals pushed back from one O near the defect, and the spin set there. It began from r²SCAN's lowest minimum, or from the form with no hole, and r²SCAN's starts may include its result. In \"HSE06, relaxed\", levels and comparisons between sites take the lower of the two forms, unless that hole went over 4.2 Å away. Where it's over 0.1 eV the lower, those comparisons leave out the other methods' values that involve this charge, as a film's means always do. They leave out those values in every method where HSE06's hole didn't stay at the defect, and r²SCAN's lies over 0.2 eV above one that spread or went elsewhere. A hop moves the defect by over 1.5 Å, or changes which anions are bonded to each other. It keeps its charge all the way, and in r²SCAN has a barrier back of at least 0.15 eV. Ways on which the charge leaves for a band weren't aimed at, and don't count. An oxide ion often moves by pushing on the next, so any O within 3 Å of it may make that move. But where the spare's own place moves no more than 1.5 Å, it's called a rearrangement, and isn't ranked among the ion's hops. A peroxide's paths were searched without spin, so a lower one on which its two holes part would be missed. A hop's barrier is r²SCAN's highest saddle over the start, with no zero-point energy or correction for images. Where it has several, those within 0.1 eV of that one were tested too, and some lower ones, as where its prefactor is large. So was every saddle at which a peroxide's bond is over 1.6 Å long, or shared with a third O, as the hybrids raise those. Its rate adds the waiting time over any of them that lengthens the wait by a quarter or more in some method. An untested one may still be the slowest. A rate is along that one way, and counts no time in any minimum but the start. A hop's end may fall further. A single hop may be undone, so these aren't the activation energies of diffusion. A hop is a site's lowest of its sort in r²SCAN, even where the defect would sooner ionise. A site has no value where none of that sort was converged, and may have none where its search suggests a lower one, so those that have one needn't be typical. Nor has it one in a method in which the hop is shallow, with a filled level at its start or a counted saddle over the conduction edge or within 0.3 eV of it. Of a site's hops that end with the same sort of bonds among anions, only the lowest counts, and none does where a lower way was left unjoined. Two sites that lead to one form and hop count once. The methods share their sites, so they can agree on a difference that is only the sites' scatter. At 14 sites of seven such defects in two compositions, r²SCAN's search was repeated with about twice the starts and paths. Two, of F and Cl in an O's place, found lower starts and hadn't ended. Of the others' 14 lowest barriers, eight stayed within 0.05 eV, and six fell, by 3 to 23%, so a lower hop is often missed. Converged again in cells four times as large, in r²SCAN at the lower cutoff, 13 barriers moved by 0.06 eV (root mean square; 4% of their mean), and one of them by about 20%. Another, which moves 26 atoms, didn't converge there. At the same structures, 94 r²SCAN barriers, none of them O₂'s, differed in VASP by 0.05 eV (root mean square; 4% of their mean), and the oxide ion's by 9%. Against the RPA at the same structures, 131 barriers of F, Cl, N₂ and the oxide ion differed by 8% in r²SCAN, 4% in HSE06, 5% in DD-PBE0 and 14% in HISS (root mean squares, over their mean of 1.3 eV). But 31 of a peroxide were on average 5% under the RPA's in r²SCAN, and 28% over it in HSE06, 33% in DD-PBE0 and 55% in HISS. These defects' prefactors weren't tested, and nor was the harmonic approximation. We know of no measured barrier or rate that is surely this defect's, so these values are unchecked."], "members": [{"member": "In:Ga:Zn = 1:0:1, cooled at 10 K/ps", "note": "Over 10 of 14 sites, with a standard error of about 0.08. Those that have it needn't be typical. At 7 of them, in some method and with electrons at the conduction edge, the defect may sooner change its charge.", "r²SCAN": 0.75, "HSE06": 0.77, "DD-PBE0": 0.78, "HISS": 0.8, "HSE06, relaxed": 0.77}, {"member": "In:Ga:Zn = 5:1:6, cooled at 10 K/ps", "note": "Over 11 of 14 sites, with a standard error of about 0.10. At 2 of them, in some method and with electrons at the conduction edge, the defect may sooner change its charge.", "r²SCAN": 0.71, "HSE06": 0.71, "DD-PBE0": 0.71, "HISS": 0.75}, {"member": "In:Ga:Zn = 2:1:3, cooled at 10 K/ps", "note": "Over 10 of 14 sites, with a standard error of about 0.14. Those that have it needn't be typical. At 2 of them, in some method and with electrons at the conduction edge, the defect may sooner change its charge.", "r²SCAN": 0.88, "HSE06": 0.92, "DD-PBE0": 0.93, "HISS": 1.0, "HSE06, relaxed": 0.92}, {"member": "In:Ga:Zn = 1:1:2, cooled at 30 K/ps", "note": "Over 13 of 16 sites, with a standard error of about 0.09. At 2 of them, in some method and with electrons at the conduction edge, the defect may sooner change its charge.", "r²SCAN": 0.8, "HSE06": 0.83, "DD-PBE0": 0.84, "HISS": 0.89, "HSE06, relaxed": 0.83}, {"member": "In:Ga:Zn = 0:1:1, cooled at 10 K/ps", "note": "Over 14 of 16 sites, with a standard error of about 0.09.", "r²SCAN": 0.82, "HSE06": 0.86, "DD-PBE0": 0.88, "HISS": 0.91, "HSE06, relaxed": 0.86}], "agreement": {"margin": 0.19, "all methods": {"on_each_member's_sign": {"agree": 5, "disagree": 0}, "on_each_pair's_order": {"agree": 0, "disagree": 0, "too_close_to_tell": 10}}, "HSE06 against r²SCAN": {"on_each_member's_sign": {"agree": 5, "disagree": 0}, "on_each_pair's_order": {"agree": 0, "disagree": 0, "too_close_to_tell": 10}, "mean_difference": 0.026, "mean_absolute_difference_as_percent_of_the_mean_size": 3.3, "mean_absolute_difference_in_changes_between_members_as_percent_of_their_mean_size": null}, "DD-PBE0 against r²SCAN": {"on_each_member's_sign": {"agree": 5, "disagree": 0}, "on_each_pair's_order": {"agree": 0, "disagree": 0, "too_close_to_tell": 10}, "mean_difference": 0.036, "mean_absolute_difference_as_percent_of_the_mean_size": 4.5, "mean_absolute_difference_in_changes_between_members_as_percent_of_their_mean_size": null}, "HISS against r²SCAN": {"on_each_member's_sign": {"agree": 5, "disagree": 0}, "on_each_pair's_order": {"agree": 0, "disagree": 0, "too_close_to_tell": 10}, "mean_difference": 0.078, "mean_absolute_difference_as_percent_of_the_mean_size": 9.8, "mean_absolute_difference_in_changes_between_members_as_percent_of_their_mean_size": null}, "HSE06, relaxed against r²SCAN": {"on_each_member's_sign": {"agree": 4, "disagree": 0}, "on_each_pair's_order": {"agree": 0, "disagree": 0, "too_close_to_tell": 6}, "mean_difference": 0.0325, "mean_absolute_difference_as_percent_of_the_mean_size": 4.0, "mean_absolute_difference_in_changes_between_members_as_percent_of_their_mean_size": null}}}, {"quantity": "the mean over sites of log10 of the rate per second of the lowest hop found at charge −2 (the spare oxide ion moves on), at 400 °C", "methods_and_checks": ["Plane-wave PAW DFT in our DFT code, in periodic amorphous cells of about 72 metal atoms that a learned potential quenched and r²SCAN relaxed. r²SCAN found the structures, and the hybrids are single points there. DD-PBE0 has 1/ε∞ of exact exchange, and HISS is a double range-separated hybrid. Each site is an O that was chosen at random, apart from its cell's others. \"HSE06, relaxed\" is no single point, but has each structure converged again in HSE06. At each charge DFT relaxed starting structures about the site. Where a first round of those gave a form of the wanted sort, with an even number of electrons, a learned potential proposed more. The lowest form of that sort was taken, which needn't be the lowest in the cell. Where hops were searched, it then settled, step by step, into any lower minimum that it reaches with its charge kept, either over less than 0.2 eV or, if that minimum is no hop away, by a way no higher than its lowest hop. The film wasn't annealed about it. At −2 the added O is an oxide ion like the rest, and is taken to be the one that is left over when all O are matched to the perfect film's sites by the least movement. At 0 two O are bonded, as a peroxide. The first starts lay within about 3.5 Å of the chosen O, and were followed wherever they relaxed to. The charge −1, which has one hole within 4.2 Å of the added O, was searched from their forms. A single hole counts as trapped if two atoms have at least 0.45 of its spin in r²SCAN, by Hirshfeld's moments. r²SCAN tends to spread a hole, and to distort the film too little about it. It may find none where a hybrid would, and the hybrids' single points may bind one too weakly. That, or a missed form, would make the correlation energy U too low. So a hole was also relaxed in HSE06 directly, with the metals pushed back from one O near the defect, and the spin set there. It began from r²SCAN's lowest minimum, or from the form with no hole, and r²SCAN's starts may include its result. In \"HSE06, relaxed\", levels and comparisons between sites take the lower of the two forms, unless that hole went over 4.2 Å away. Where it's over 0.1 eV the lower, those comparisons leave out the other methods' values that involve this charge, as a film's means always do. They leave out those values in every method where HSE06's hole didn't stay at the defect, and r²SCAN's lies over 0.2 eV above one that spread or went elsewhere. A hop moves the defect by over 1.5 Å, or changes which anions are bonded to each other. It keeps its charge all the way, and in r²SCAN has a barrier back of at least 0.15 eV. Ways on which the charge leaves for a band weren't aimed at, and don't count. An oxide ion often moves by pushing on the next, so any O within 3 Å of it may make that move. But where the spare's own place moves no more than 1.5 Å, it's called a rearrangement, and isn't ranked among the ion's hops. A peroxide's paths were searched without spin, so a lower one on which its two holes part would be missed. A hop's barrier is r²SCAN's highest saddle over the start, with no zero-point energy or correction for images. Where it has several, those within 0.1 eV of that one were tested too, and some lower ones, as where its prefactor is large. So was every saddle at which a peroxide's bond is over 1.6 Å long, or shared with a third O, as the hybrids raise those. Its rate adds the waiting time over any of them that lengthens the wait by a quarter or more in some method. An untested one may still be the slowest. A rate is along that one way, and counts no time in any minimum but the start. A hop's end may fall further. A single hop may be undone, so these aren't the activation energies of diffusion. A hop is a site's lowest of its sort in r²SCAN, even where the defect would sooner ionise. A site has no value where none of that sort was converged, and may have none where its search suggests a lower one, so those that have one needn't be typical. Nor has it one in a method in which the hop is shallow, with a filled level at its start or a counted saddle over the conduction edge or within 0.3 eV of it. Of a site's hops that end with the same sort of bonds among anions, only the lowest counts, and none does where a lower way was left unjoined. Rates are from harmonic transition-state theory with quantum modes and no thermal expansion, times Skodje and Truhlar's tunnelling factor for a parabolic barrier. A prefactor is one saddle's rate divided by exp(−barrier/kT), so it includes the zero-point energy, which the barrier leaves out. Every method's rate has r²SCAN's prefactor, in which any other mode within 15 cm⁻¹ of zero counts as 15. Two sites that lead to one form and hop count once. The methods share their sites, so they can agree on a difference that is only the sites' scatter. At 14 sites of seven such defects in two compositions, r²SCAN's search was repeated with about twice the starts and paths. Two, of F and Cl in an O's place, found lower starts and hadn't ended. Of the others' 14 lowest barriers, eight stayed within 0.05 eV, and six fell, by 3 to 23%, so a lower hop is often missed. Converged again in cells four times as large, in r²SCAN at the lower cutoff, 13 barriers moved by 0.06 eV (root mean square; 4% of their mean), and one of them by about 20%. Another, which moves 26 atoms, didn't converge there. At the same structures, 94 r²SCAN barriers, none of them O₂'s, differed in VASP by 0.05 eV (root mean square; 4% of their mean), and the oxide ion's by 9%. Against the RPA at the same structures, 131 barriers of F, Cl, N₂ and the oxide ion differed by 8% in r²SCAN, 4% in HSE06, 5% in DD-PBE0 and 14% in HISS (root mean squares, over their mean of 1.3 eV). But 31 of a peroxide were on average 5% under the RPA's in r²SCAN, and 28% over it in HSE06, 33% in DD-PBE0 and 55% in HISS. These defects' prefactors weren't tested, and nor was the harmonic approximation. We know of no measured barrier or rate that is surely this defect's, so these values are unchecked."], "members": [{"member": "In:Ga:Zn = 1:0:1, cooled at 10 K/ps", "note": "Over 10 of 14 sites, with a standard error of about 0.56. Those that have it needn't be typical. At 7 of them, in some method and with electrons at the conduction edge, the defect may sooner change its charge.", "r²SCAN": 7.1, "HSE06": 7.0, "DD-PBE0": 7.0, "HISS": 6.8, "HSE06, relaxed": 7.0}, {"member": "In:Ga:Zn = 5:1:6, cooled at 10 K/ps", "note": "Over 11 of 14 sites, with a standard error of about 0.63. At 2 of them, in some method and with electrons at the conduction edge, the defect may sooner change its charge.", "r²SCAN": 7.3, "HSE06": 7.3, "DD-PBE0": 7.3, "HISS": 7.1}, {"member": "In:Ga:Zn = 2:1:3, cooled at 10 K/ps", "note": "Over 10 of 14 sites, with a standard error of about 0.90. Those that have it needn't be typical. At 2 of them, in some method and with electrons at the conduction edge, the defect may sooner change its charge.", "r²SCAN": 6.3, "HSE06": 6.0, "DD-PBE0": 6.0, "HISS": 5.6, "HSE06, relaxed": 6.0}, {"member": "In:Ga:Zn = 1:1:2, cooled at 30 K/ps", "note": "Over 13 of 16 sites, with a standard error of about 0.68. At 2 of them, in some method and with electrons at the conduction edge, the defect may sooner change its charge.", "r²SCAN": 7.4, "HSE06": 7.1, "DD-PBE0": 7.0, "HISS": 6.6, "HSE06, relaxed": 7.1}, {"member": "In:Ga:Zn = 0:1:1, cooled at 10 K/ps", "note": "Over 14 of 16 sites, with a standard error of about 0.66.", "r²SCAN": 6.8, "HSE06": 6.5, "DD-PBE0": 6.3, "HISS": 6.0, "HSE06, relaxed": 6.5}], "agreement": {"margin": 1.27, "all methods": {"on_each_member's_sign": {"agree": 5, "disagree": 0}, "on_each_pair's_order": {"agree": 0, "disagree": 0, "too_close_to_tell": 10}}, "HSE06 against r²SCAN": {"on_each_member's_sign": {"agree": 5, "disagree": 0}, "on_each_pair's_order": {"agree": 0, "disagree": 0, "too_close_to_tell": 10}, "mean_difference": -0.2, "mean_absolute_difference_as_percent_of_the_mean_size": 2.9, "mean_absolute_difference_in_changes_between_members_as_percent_of_their_mean_size": null}, "DD-PBE0 against r²SCAN": {"on_each_member's_sign": {"agree": 5, "disagree": 0}, "on_each_pair's_order": {"agree": 0, "disagree": 0, "too_close_to_tell": 10}, "mean_difference": -0.26, "mean_absolute_difference_as_percent_of_the_mean_size": 3.7, "mean_absolute_difference_in_changes_between_members_as_percent_of_their_mean_size": null}, "HISS against r²SCAN": {"on_each_member's_sign": {"agree": 5, "disagree": 0}, "on_each_pair's_order": {"agree": 0, "disagree": 0, "too_close_to_tell": 10}, "mean_difference": -0.56, "mean_absolute_difference_as_percent_of_the_mean_size": 8.0, "mean_absolute_difference_in_changes_between_members_as_percent_of_their_mean_size": null}, "HSE06, relaxed against r²SCAN": {"on_each_member's_sign": {"agree": 4, "disagree": 0}, "on_each_pair's_order": {"agree": 0, "disagree": 0, "too_close_to_tell": 6}, "mean_difference": -0.25, "mean_absolute_difference_as_percent_of_the_mean_size": 3.6, "mean_absolute_difference_in_changes_between_members_as_percent_of_their_mean_size": null}}}, {"quantity": "the mean over sites of the barrier of the lowest hop found at charge 0 (the O–O bond passes to another pair of O), in eV", "methods_and_checks": ["Plane-wave PAW DFT in our DFT code, in periodic amorphous cells of about 72 metal atoms that a learned potential quenched and r²SCAN relaxed. r²SCAN found the structures, and the hybrids are single points there. DD-PBE0 has 1/ε∞ of exact exchange, and HISS is a double range-separated hybrid. Each site is an O that was chosen at random, apart from its cell's others. \"HSE06, relaxed\" is no single point, but has each structure converged again in HSE06. At each charge DFT relaxed starting structures about the site. Where a first round of those gave a form of the wanted sort, with an even number of electrons, a learned potential proposed more. The lowest form of that sort was taken, which needn't be the lowest in the cell. Where hops were searched, it then settled, step by step, into any lower minimum that it reaches with its charge kept, either over less than 0.2 eV or, if that minimum is no hop away, by a way no higher than its lowest hop. The film wasn't annealed about it. At −2 the added O is an oxide ion like the rest, and is taken to be the one that is left over when all O are matched to the perfect film's sites by the least movement. At 0 two O are bonded, as a peroxide. The first starts lay within about 3.5 Å of the chosen O, and were followed wherever they relaxed to. The charge −1, which has one hole within 4.2 Å of the added O, was searched from their forms. A single hole counts as trapped if two atoms have at least 0.45 of its spin in r²SCAN, by Hirshfeld's moments. r²SCAN tends to spread a hole, and to distort the film too little about it. It may find none where a hybrid would, and the hybrids' single points may bind one too weakly. That, or a missed form, would make the correlation energy U too low. So a hole was also relaxed in HSE06 directly, with the metals pushed back from one O near the defect, and the spin set there. It began from r²SCAN's lowest minimum, or from the form with no hole, and r²SCAN's starts may include its result. In \"HSE06, relaxed\", levels and comparisons between sites take the lower of the two forms, unless that hole went over 4.2 Å away. Where it's over 0.1 eV the lower, those comparisons leave out the other methods' values that involve this charge, as a film's means always do. They leave out those values in every method where HSE06's hole didn't stay at the defect, and r²SCAN's lies over 0.2 eV above one that spread or went elsewhere. A hop moves the defect by over 1.5 Å, or changes which anions are bonded to each other. It keeps its charge all the way, and in r²SCAN has a barrier back of at least 0.15 eV. Ways on which the charge leaves for a band weren't aimed at, and don't count. An oxide ion often moves by pushing on the next, so any O within 3 Å of it may make that move. But where the spare's own place moves no more than 1.5 Å, it's called a rearrangement, and isn't ranked among the ion's hops. A peroxide's paths were searched without spin, so a lower one on which its two holes part would be missed. A hop's barrier is r²SCAN's highest saddle over the start, with no zero-point energy or correction for images. Where it has several, those within 0.1 eV of that one were tested too, and some lower ones, as where its prefactor is large. So was every saddle at which a peroxide's bond is over 1.6 Å long, or shared with a third O, as the hybrids raise those. Its rate adds the waiting time over any of them that lengthens the wait by a quarter or more in some method. An untested one may still be the slowest. A rate is along that one way, and counts no time in any minimum but the start. A hop's end may fall further. A single hop may be undone, so these aren't the activation energies of diffusion. A hop is a site's lowest of its sort in r²SCAN, even where the defect would sooner ionise. A site has no value where none of that sort was converged, and may have none where its search suggests a lower one, so those that have one needn't be typical. Nor has it one in a method in which the hop is shallow, with a filled level at its start or a counted saddle over the conduction edge or within 0.3 eV of it. Of a site's hops that end with the same sort of bonds among anions, only the lowest counts, and none does where a lower way was left unjoined. Two sites that lead to one form and hop count once. The methods share their sites, so they can agree on a difference that is only the sites' scatter. At 14 sites of seven such defects in two compositions, r²SCAN's search was repeated with about twice the starts and paths. Two, of F and Cl in an O's place, found lower starts and hadn't ended. Of the others' 14 lowest barriers, eight stayed within 0.05 eV, and six fell, by 3 to 23%, so a lower hop is often missed. Converged again in cells four times as large, in r²SCAN at the lower cutoff, 13 barriers moved by 0.06 eV (root mean square; 4% of their mean), and one of them by about 20%. Another, which moves 26 atoms, didn't converge there. At the same structures, 94 r²SCAN barriers, none of them O₂'s, differed in VASP by 0.05 eV (root mean square; 4% of their mean), and the oxide ion's by 9%. Against the RPA at the same structures, 131 barriers of F, Cl, N₂ and the oxide ion differed by 8% in r²SCAN, 4% in HSE06, 5% in DD-PBE0 and 14% in HISS (root mean squares, over their mean of 1.3 eV). But 31 of a peroxide were on average 5% under the RPA's in r²SCAN, and 28% over it in HSE06, 33% in DD-PBE0 and 55% in HISS. These defects' prefactors weren't tested, and nor was the harmonic approximation. We know of no measured barrier or rate that is surely this defect's, so these values are unchecked."], "members": [{"member": "In:Ga:Zn = 1:0:1, cooled at 10 K/ps", "note": "Over 12 of 14 sites, with a standard error of about 0.04. At 12 of them, in some method and with electrons at the conduction edge, the defect may sooner change its charge.", "r²SCAN": 1.13, "HSE06": 1.55, "DD-PBE0": 1.56, "HISS": 1.89, "HSE06, relaxed": 1.54}, {"member": "In:Ga:Zn = 5:1:6, cooled at 10 K/ps", "note": "Over 14 of 14 sites, with a standard error of about 0.09. At 14 of them, in some method and with electrons at the conduction edge, the defect may sooner change its charge.", "r²SCAN": 1.07, "HSE06": 1.47, "DD-PBE0": 1.5, "HISS": 1.81, "HSE06, relaxed": 1.47}, {"member": "In:Ga:Zn = 2:1:3, cooled at 10 K/ps", "note": "Over 12 of 14 sites, with a standard error of about 0.05. At 12 of them, in some method and with electrons at the conduction edge, the defect may sooner change its charge.", "r²SCAN": 1.09, "HSE06": 1.53, "DD-PBE0": 1.57, "HISS": 1.88, "HSE06, relaxed": 1.53}, {"member": "In:Ga:Zn = 1:1:2, cooled at 30 K/ps", "note": "Over 15 of 16 sites, with a standard error of about 0.05. At 15 of them, in some method and with electrons at the conduction edge, the defect may sooner change its charge.", "r²SCAN": 1.03, "HSE06": 1.45, "DD-PBE0": 1.53, "HISS": 1.8, "HSE06, relaxed": 1.45}, {"member": "In:Ga:Zn = 0:1:1, cooled at 10 K/ps", "note": "Over 16 of 16 sites, with a standard error of about 0.05. At 16 of them, in some method and with electrons at the conduction edge, the defect may sooner change its charge.", "r²SCAN": 0.98, "HSE06": 1.4, "DD-PBE0": 1.53, "HISS": 1.75, "HSE06, relaxed": 1.4}], "agreement": {"margin": 0.13, "all methods": {"on_each_member's_sign": {"agree": 5, "disagree": 0}, "on_each_pair's_order": {"agree": 0, "disagree": 0, "too_close_to_tell": 10}}, "HSE06 against r²SCAN": {"on_each_member's_sign": {"agree": 5, "disagree": 0}, "on_each_pair's_order": {"agree": 1, "disagree": 0, "too_close_to_tell": 9}, "mean_difference": 0.42, "mean_absolute_difference_as_percent_of_the_mean_size": 39.6, "mean_absolute_difference_in_changes_between_members_as_percent_of_their_mean_size": null}, "DD-PBE0 against r²SCAN": {"on_each_member's_sign": {"agree": 5, "disagree": 0}, "on_each_pair's_order": {"agree": 0, "disagree": 0, "too_close_to_tell": 10}, "mean_difference": 0.478, "mean_absolute_difference_as_percent_of_the_mean_size": 45.1, "mean_absolute_difference_in_changes_between_members_as_percent_of_their_mean_size": null}, "HISS against r²SCAN": {"on_each_member's_sign": {"agree": 5, "disagree": 0}, "on_each_pair's_order": {"agree": 1, "disagree": 0, "too_close_to_tell": 9}, "mean_difference": 0.766, "mean_absolute_difference_as_percent_of_the_mean_size": 72.3, "mean_absolute_difference_in_changes_between_members_as_percent_of_their_mean_size": null}, "HSE06, relaxed against r²SCAN": {"on_each_member's_sign": {"agree": 5, "disagree": 0}, "on_each_pair's_order": {"agree": 1, "disagree": 0, "too_close_to_tell": 9}, "mean_difference": 0.418, "mean_absolute_difference_as_percent_of_the_mean_size": 39.4, "mean_absolute_difference_in_changes_between_members_as_percent_of_their_mean_size": null}}}, {"quantity": "the mean over sites of log10 of the rate per second of the lowest hop found at charge 0 (the O–O bond passes to another pair of O), at 400 °C", "methods_and_checks": ["Plane-wave PAW DFT in our DFT code, in periodic amorphous cells of about 72 metal atoms that a learned potential quenched and r²SCAN relaxed. r²SCAN found the structures, and the hybrids are single points there. DD-PBE0 has 1/ε∞ of exact exchange, and HISS is a double range-separated hybrid. Each site is an O that was chosen at random, apart from its cell's others. \"HSE06, relaxed\" is no single point, but has each structure converged again in HSE06. At each charge DFT relaxed starting structures about the site. Where a first round of those gave a form of the wanted sort, with an even number of electrons, a learned potential proposed more. The lowest form of that sort was taken, which needn't be the lowest in the cell. Where hops were searched, it then settled, step by step, into any lower minimum that it reaches with its charge kept, either over less than 0.2 eV or, if that minimum is no hop away, by a way no higher than its lowest hop. The film wasn't annealed about it. At −2 the added O is an oxide ion like the rest, and is taken to be the one that is left over when all O are matched to the perfect film's sites by the least movement. At 0 two O are bonded, as a peroxide. The first starts lay within about 3.5 Å of the chosen O, and were followed wherever they relaxed to. The charge −1, which has one hole within 4.2 Å of the added O, was searched from their forms. A single hole counts as trapped if two atoms have at least 0.45 of its spin in r²SCAN, by Hirshfeld's moments. r²SCAN tends to spread a hole, and to distort the film too little about it. It may find none where a hybrid would, and the hybrids' single points may bind one too weakly. That, or a missed form, would make the correlation energy U too low. So a hole was also relaxed in HSE06 directly, with the metals pushed back from one O near the defect, and the spin set there. It began from r²SCAN's lowest minimum, or from the form with no hole, and r²SCAN's starts may include its result. In \"HSE06, relaxed\", levels and comparisons between sites take the lower of the two forms, unless that hole went over 4.2 Å away. Where it's over 0.1 eV the lower, those comparisons leave out the other methods' values that involve this charge, as a film's means always do. They leave out those values in every method where HSE06's hole didn't stay at the defect, and r²SCAN's lies over 0.2 eV above one that spread or went elsewhere. A hop moves the defect by over 1.5 Å, or changes which anions are bonded to each other. It keeps its charge all the way, and in r²SCAN has a barrier back of at least 0.15 eV. Ways on which the charge leaves for a band weren't aimed at, and don't count. An oxide ion often moves by pushing on the next, so any O within 3 Å of it may make that move. But where the spare's own place moves no more than 1.5 Å, it's called a rearrangement, and isn't ranked among the ion's hops. A peroxide's paths were searched without spin, so a lower one on which its two holes part would be missed. A hop's barrier is r²SCAN's highest saddle over the start, with no zero-point energy or correction for images. Where it has several, those within 0.1 eV of that one were tested too, and some lower ones, as where its prefactor is large. So was every saddle at which a peroxide's bond is over 1.6 Å long, or shared with a third O, as the hybrids raise those. Its rate adds the waiting time over any of them that lengthens the wait by a quarter or more in some method. An untested one may still be the slowest. A rate is along that one way, and counts no time in any minimum but the start. A hop's end may fall further. A single hop may be undone, so these aren't the activation energies of diffusion. A hop is a site's lowest of its sort in r²SCAN, even where the defect would sooner ionise. A site has no value where none of that sort was converged, and may have none where its search suggests a lower one, so those that have one needn't be typical. Nor has it one in a method in which the hop is shallow, with a filled level at its start or a counted saddle over the conduction edge or within 0.3 eV of it. Of a site's hops that end with the same sort of bonds among anions, only the lowest counts, and none does where a lower way was left unjoined. Rates are from harmonic transition-state theory with quantum modes and no thermal expansion, times Skodje and Truhlar's tunnelling factor for a parabolic barrier. A prefactor is one saddle's rate divided by exp(−barrier/kT), so it includes the zero-point energy, which the barrier leaves out. Every method's rate has r²SCAN's prefactor, in which any other mode within 15 cm⁻¹ of zero counts as 15. Two sites that lead to one form and hop count once. The methods share their sites, so they can agree on a difference that is only the sites' scatter. At 14 sites of seven such defects in two compositions, r²SCAN's search was repeated with about twice the starts and paths. Two, of F and Cl in an O's place, found lower starts and hadn't ended. Of the others' 14 lowest barriers, eight stayed within 0.05 eV, and six fell, by 3 to 23%, so a lower hop is often missed. Converged again in cells four times as large, in r²SCAN at the lower cutoff, 13 barriers moved by 0.06 eV (root mean square; 4% of their mean), and one of them by about 20%. Another, which moves 26 atoms, didn't converge there. At the same structures, 94 r²SCAN barriers, none of them O₂'s, differed in VASP by 0.05 eV (root mean square; 4% of their mean), and the oxide ion's by 9%. Against the RPA at the same structures, 131 barriers of F, Cl, N₂ and the oxide ion differed by 8% in r²SCAN, 4% in HSE06, 5% in DD-PBE0 and 14% in HISS (root mean squares, over their mean of 1.3 eV). But 31 of a peroxide were on average 5% under the RPA's in r²SCAN, and 28% over it in HSE06, 33% in DD-PBE0 and 55% in HISS. These defects' prefactors weren't tested, and nor was the harmonic approximation. We know of no measured barrier or rate that is surely this defect's, so these values are unchecked."], "members": [{"member": "In:Ga:Zn = 1:0:1, cooled at 10 K/ps", "note": "Over 12 of 14 sites, with a standard error of about 0.32. At 12 of them, in some method and with electrons at the conduction edge, the defect may sooner change its charge.", "r²SCAN": 4.8, "HSE06": 1.7, "DD-PBE0": 1.6, "HISS": -0.9, "HSE06, relaxed": 1.7}, {"member": "In:Ga:Zn = 5:1:6, cooled at 10 K/ps", "note": "Over 14 of 14 sites, with a standard error of about 0.59. At 14 of them, in some method and with electrons at the conduction edge, the defect may sooner change its charge.", "r²SCAN": 5.4, "HSE06": 2.3, "DD-PBE0": 2.1, "HISS": -0.2, "HSE06, relaxed": 2.3}, {"member": "In:Ga:Zn = 2:1:3, cooled at 10 K/ps", "note": "Over 12 of 14 sites, with a standard error of about 0.40. At 12 of them, in some method and with electrons at the conduction edge, the defect may sooner change its charge.", "r²SCAN": 5.4, "HSE06": 2.1, "DD-PBE0": 1.8, "HISS": -0.5, "HSE06, relaxed": 2.2}, {"member": "In:Ga:Zn = 1:1:2, cooled at 30 K/ps", "note": "Over 15 of 16 sites, with a standard error of about 0.30. At 15 of them, in some method and with electrons at the conduction edge, the defect may sooner change its charge.", "r²SCAN": 5.7, "HSE06": 2.5, "DD-PBE0": 1.9, "HISS": -0.1, "HSE06, relaxed": 2.5}, {"member": "In:Ga:Zn = 0:1:1, cooled at 10 K/ps", "note": "Over 16 of 16 sites, with a standard error of about 0.34. At 16 of them, in some method and with electrons at the conduction edge, the defect may sooner change its charge.", "r²SCAN": 5.8, "HSE06": 2.6, "DD-PBE0": 1.7, "HISS": 0.1, "HSE06, relaxed": 2.7}], "agreement": {"margin": 0.84, "all methods": {"on_each_member's_sign": {"agree": 0, "disagree": 1, "too_close_to_tell": 4}, "on_each_pair's_order": {"agree": 0, "disagree": 0, "too_close_to_tell": 10}}, "HSE06 against r²SCAN": {"on_each_member's_sign": {"agree": 5, "disagree": 0}, "on_each_pair's_order": {"agree": 1, "disagree": 0, "too_close_to_tell": 9}, "mean_difference": -3.18, "mean_absolute_difference_as_percent_of_the_mean_size": 58.7, "mean_absolute_difference_in_changes_between_members_as_percent_of_their_mean_size": null}, "DD-PBE0 against r²SCAN": {"on_each_member's_sign": {"agree": 5, "disagree": 0}, "on_each_pair's_order": {"agree": 0, "disagree": 0, "too_close_to_tell": 10}, "mean_difference": -3.6, "mean_absolute_difference_as_percent_of_the_mean_size": 66.4, "mean_absolute_difference_in_changes_between_members_as_percent_of_their_mean_size": null}, "HISS against r²SCAN": {"on_each_member's_sign": {"agree": 0, "disagree": 1, "too_close_to_tell": 4}, "on_each_pair's_order": {"agree": 1, "disagree": 0, "too_close_to_tell": 9}, "mean_difference": -5.74, "mean_absolute_difference_as_percent_of_the_mean_size": 105.9, "mean_absolute_difference_in_changes_between_members_as_percent_of_their_mean_size": null}, "HSE06, relaxed against r²SCAN": {"on_each_member's_sign": {"agree": 5, "disagree": 0}, "on_each_pair's_order": {"agree": 1, "disagree": 0, "too_close_to_tell": 9}, "mean_difference": -3.14, "mean_absolute_difference_as_percent_of_the_mean_size": 57.9, "mean_absolute_difference_in_changes_between_members_as_percent_of_their_mean_size": null}}}, {"quantity": "the mean over sites of the level (0/−2) from the conduction edge, in eV", "methods_and_checks": ["Plane-wave PAW DFT in our DFT code, in periodic amorphous cells of about 72 metal atoms that a learned potential quenched and r²SCAN relaxed. r²SCAN found the structures, and the hybrids are single points there. DD-PBE0 has 1/ε∞ of exact exchange, and HISS is a double range-separated hybrid. Each site is an O that was chosen at random, apart from its cell's others. \"HSE06, relaxed\" is no single point, but has each structure converged again in HSE06. At each charge DFT relaxed starting structures about the site. Where a first round of those gave a form of the wanted sort, with an even number of electrons, a learned potential proposed more. The lowest form of that sort was taken, which needn't be the lowest in the cell. Where hops were searched, it then settled, step by step, into any lower minimum that it reaches with its charge kept, either over less than 0.2 eV or, if that minimum is no hop away, by a way no higher than its lowest hop. The film wasn't annealed about it. At −2 the added O is an oxide ion like the rest, and is taken to be the one that is left over when all O are matched to the perfect film's sites by the least movement. At 0 two O are bonded, as a peroxide. The first starts lay within about 3.5 Å of the chosen O, and were followed wherever they relaxed to. The charge −1, which has one hole within 4.2 Å of the added O, was searched from their forms. A single hole counts as trapped if two atoms have at least 0.45 of its spin in r²SCAN, by Hirshfeld's moments. r²SCAN tends to spread a hole, and to distort the film too little about it. It may find none where a hybrid would, and the hybrids' single points may bind one too weakly. That, or a missed form, would make the correlation energy U too low. So a hole was also relaxed in HSE06 directly, with the metals pushed back from one O near the defect, and the spin set there. It began from r²SCAN's lowest minimum, or from the form with no hole, and r²SCAN's starts may include its result. In \"HSE06, relaxed\", levels and comparisons between sites take the lower of the two forms, unless that hole went over 4.2 Å away. Where it's over 0.1 eV the lower, those comparisons leave out the other methods' values that involve this charge, as a film's means always do. They leave out those values in every method where HSE06's hole didn't stay at the defect, and r²SCAN's lies over 0.2 eV above one that spread or went elsewhere. A formation energy has the Fermi level at the same method's conduction edge, counts O from ½O₂ at rest, and has Kumagai and Oba's correction for a charge's images. A level (q/q′) is the Fermi level at which those charges' lowest forms tie. Unless they say otherwise, levels are counted from the same method's conduction edge in the perfect cell, with its atoms at rest, so a positive one is in the band. The valence edge is that cell's highest filled level, and a level under it means that the holes would rather be in the band. Two charges' forms may lie at different places, and what is calculated from both then includes the energy of that move. A site that has no such form, as one that traps nothing, has no value. Two sites that lead to one form count once. The methods share their sites, so they can agree on a difference that is only the sites' scatter. At 30 sites of ten such defects in three compositions, r²SCAN's search was repeated with up to twice the starts and other random shakes. Of their 55 forms, 51 kept their energy within 0.05 eV. The other four differed by 0.3 to 0.5 eV (20 to 35% of r²SCAN's mean gap), two each way, so a search can miss a lower form. In cells four times as large, relaxed again in r²SCAN at the lower cutoff and with no new search, 55 formation energies moved by 0.13 eV, and 39 levels by 0.12 (root mean squares; both about 9% of that gap). Those of charged added O, of two holes and of two trapped electrons moved by up to 0.5. At the same structures, 16 r²SCAN levels differed in VASP by 0.04 eV, and 47 formation energies by 0.08 (root mean squares; 3 and 6% of that gap). From each method's conduction edge, 27 two-electron levels of added O, and of N, F or Cl in an O's place, lay on average 0.60 eV higher in r²SCAN than in the RPA with G₀W₀'s edge, and 0.42 higher in HSE06 (20 and 14% of G₀W₀'s gap). DD-PBE0's and HISS's differed from the RPA's by 2 and 4% of it (root mean squares). No energy or level of this defect in an amorphous film was compared with a measurement, so those and their trends with composition are unchecked. We found no sound measured energy of a peroxide of In, Ga or Zn. In crystals, the enthalpies of making Li₂O₂, SrO₂ and BaO₂ from their metals' oxides and O₂ were compared with measured ones, at 298 K and with r²SCAN's harmonic modes. HSE06's were too high by 0.29 eV for each added O (a root mean square; 49% of their size), which misses our bar of 0.2 eV, DD-PBE0's by 49%, HISS's by 41% and r²SCAN's by 27%. HSE06's changes between metals were off by 17% of the measured changes, within our bar of 50%. HSE06's gap of amorphous InGaZnO₄ is 21% under measured ones, and DD-PBE0's and HISS's are 8 to 9% over."], "members": [{"member": "In:Ga:Zn = 1:0:1, cooled at 10 K/ps", "note": "Over 12 of 14 sites, with a standard error of about 0.04. Hops were searched at 14 sites, which lets a form settle lower.", "r²SCAN": -0.45, "HSE06": -0.58, "DD-PBE0": -0.88, "HISS": -0.99, "HSE06, relaxed": -0.62}, {"member": "In:Ga:Zn = 5:1:6, cooled at 10 K/ps", "note": "Over 13 of 14 sites, with a standard error of about 0.04. Hops were searched at 14 sites, which lets a form settle lower.", "r²SCAN": -0.55, "HSE06": -0.69, "DD-PBE0": -1.02, "HISS": -1.11, "HSE06, relaxed": -0.73}, {"member": "In:Ga:Zn = 2:1:3, cooled at 10 K/ps", "note": "Over 14 of 14 sites, with a standard error of about 0.07. Hops were searched at 14 sites, which lets a form settle lower.", "r²SCAN": -0.66, "HSE06": -0.78, "DD-PBE0": -1.12, "HISS": -1.16, "HSE06, relaxed": -0.81}, {"member": "In:Ga:Zn = 1:1:2, cooled at 30 K/ps", "note": "Over 15 of 16 sites, with a standard error of about 0.06. Hops were searched at 15 sites, which lets a form settle lower.", "r²SCAN": -0.89, "HSE06": -1.09, "DD-PBE0": -1.51, "HISS": -1.51, "HSE06, relaxed": -1.11}, {"member": "In:Ga:Zn = 0:1:1, cooled at 10 K/ps", "note": "Over 16 of 16 sites, with a standard error of about 0.04. Hops were searched at 14 sites, which lets a form settle lower.", "r²SCAN": -1.24, "HSE06": -1.47, "DD-PBE0": -2.0, "HISS": -1.87, "HSE06, relaxed": -1.48}], "agreement": {"margin": 0.1, "all methods": {"on_each_member's_sign": {"agree": 5, "disagree": 0}, "on_each_pair's_order": {"agree": 8, "disagree": 0, "too_close_to_tell": 2}}, "HSE06 against r²SCAN": {"on_each_member's_sign": {"agree": 5, "disagree": 0}, "on_each_pair's_order": {"agree": 8, "disagree": 0, "too_close_to_tell": 2}, "mean_difference": -0.164, "mean_absolute_difference_as_percent_of_the_mean_size": 21.6, "mean_absolute_difference_in_changes_between_members_as_percent_of_their_mean_size": 15.1}, "DD-PBE0 against r²SCAN": {"on_each_member's_sign": {"agree": 5, "disagree": 0}, "on_each_pair's_order": {"agree": 8, "disagree": 0, "too_close_to_tell": 2}, "mean_difference": -0.548, "mean_absolute_difference_as_percent_of_the_mean_size": 72.3, "mean_absolute_difference_in_changes_between_members_as_percent_of_their_mean_size": 42.7}, "HISS against r²SCAN": {"on_each_member's_sign": {"agree": 5, "disagree": 0}, "on_each_pair's_order": {"agree": 8, "disagree": 0, "too_close_to_tell": 2}, "mean_difference": -0.57, "mean_absolute_difference_as_percent_of_the_mean_size": 75.2, "mean_absolute_difference_in_changes_between_members_as_percent_of_their_mean_size": 17.7}, "HSE06, relaxed against r²SCAN": {"on_each_member's_sign": {"agree": 5, "disagree": 0}, "on_each_pair's_order": {"agree": 8, "disagree": 0, "too_close_to_tell": 2}, "mean_difference": -0.192, "mean_absolute_difference_as_percent_of_the_mean_size": 25.3, "mean_absolute_difference_in_changes_between_members_as_percent_of_their_mean_size": 12.0}}}, {"quantity": "the mean over sites of the level (0/−1) from the conduction edge, in eV", "methods_and_checks": ["Plane-wave PAW DFT in our DFT code, in periodic amorphous cells of about 72 metal atoms that a learned potential quenched and r²SCAN relaxed. r²SCAN found the structures, and the hybrids are single points there. DD-PBE0 has 1/ε∞ of exact exchange, and HISS is a double range-separated hybrid. Each site is an O that was chosen at random, apart from its cell's others. \"HSE06, relaxed\" is no single point, but has each structure converged again in HSE06. At each charge DFT relaxed starting structures about the site. Where a first round of those gave a form of the wanted sort, with an even number of electrons, a learned potential proposed more. The lowest form of that sort was taken, which needn't be the lowest in the cell. Where hops were searched, it then settled, step by step, into any lower minimum that it reaches with its charge kept, either over less than 0.2 eV or, if that minimum is no hop away, by a way no higher than its lowest hop. The film wasn't annealed about it. At −2 the added O is an oxide ion like the rest, and is taken to be the one that is left over when all O are matched to the perfect film's sites by the least movement. At 0 two O are bonded, as a peroxide. The first starts lay within about 3.5 Å of the chosen O, and were followed wherever they relaxed to. The charge −1, which has one hole within 4.2 Å of the added O, was searched from their forms. A single hole counts as trapped if two atoms have at least 0.45 of its spin in r²SCAN, by Hirshfeld's moments. r²SCAN tends to spread a hole, and to distort the film too little about it. It may find none where a hybrid would, and the hybrids' single points may bind one too weakly. That, or a missed form, would make the correlation energy U too low. So a hole was also relaxed in HSE06 directly, with the metals pushed back from one O near the defect, and the spin set there. It began from r²SCAN's lowest minimum, or from the form with no hole, and r²SCAN's starts may include its result. In \"HSE06, relaxed\", levels and comparisons between sites take the lower of the two forms, unless that hole went over 4.2 Å away. Where it's over 0.1 eV the lower, those comparisons leave out the other methods' values that involve this charge, as a film's means always do. They leave out those values in every method where HSE06's hole didn't stay at the defect, and r²SCAN's lies over 0.2 eV above one that spread or went elsewhere. A formation energy has the Fermi level at the same method's conduction edge, counts O from ½O₂ at rest, and has Kumagai and Oba's correction for a charge's images. A level (q/q′) is the Fermi level at which those charges' lowest forms tie. Unless they say otherwise, levels are counted from the same method's conduction edge in the perfect cell, with its atoms at rest, so a positive one is in the band. The valence edge is that cell's highest filled level, and a level under it means that the holes would rather be in the band. Two charges' forms may lie at different places, and what is calculated from both then includes the energy of that move. A site that has no such form, as one that traps nothing, has no value. Two sites that lead to one form count once. The methods share their sites, so they can agree on a difference that is only the sites' scatter. At 30 sites of ten such defects in three compositions, r²SCAN's search was repeated with up to twice the starts and other random shakes. Of their 55 forms, 51 kept their energy within 0.05 eV. The other four differed by 0.3 to 0.5 eV (20 to 35% of r²SCAN's mean gap), two each way, so a search can miss a lower form. In cells four times as large, relaxed again in r²SCAN at the lower cutoff and with no new search, 55 formation energies moved by 0.13 eV, and 39 levels by 0.12 (root mean squares; both about 9% of that gap). Those of charged added O, of two holes and of two trapped electrons moved by up to 0.5. At the same structures, 16 r²SCAN levels differed in VASP by 0.04 eV, and 47 formation energies by 0.08 (root mean squares; 3 and 6% of that gap). From each method's conduction edge, 27 two-electron levels of added O, and of N, F or Cl in an O's place, lay on average 0.60 eV higher in r²SCAN than in the RPA with G₀W₀'s edge, and 0.42 higher in HSE06 (20 and 14% of G₀W₀'s gap). DD-PBE0's and HISS's differed from the RPA's by 2 and 4% of it (root mean squares). No energy or level of this defect in an amorphous film was compared with a measurement, so those and their trends with composition are unchecked. We found no sound measured energy of a peroxide of In, Ga or Zn. In crystals, the enthalpies of making Li₂O₂, SrO₂ and BaO₂ from their metals' oxides and O₂ were compared with measured ones, at 298 K and with r²SCAN's harmonic modes. HSE06's were too high by 0.29 eV for each added O (a root mean square; 49% of their size), which misses our bar of 0.2 eV, DD-PBE0's by 49%, HISS's by 41% and r²SCAN's by 27%. HSE06's changes between metals were off by 17% of the measured changes, within our bar of 50%. HSE06's gap of amorphous InGaZnO₄ is 21% under measured ones, and DD-PBE0's and HISS's are 8 to 9% over."], "members": [{"member": "In:Ga:Zn = 1:0:1, cooled at 10 K/ps", "note": "Over 12 of 14 sites, with a standard error of about 0.06. Hops were searched at 14 sites, which lets a form settle lower.", "HSE06, relaxed": -0.24}, {"member": "In:Ga:Zn = 5:1:6, cooled at 10 K/ps", "note": "Over 14 of 14 sites, with a standard error of about 0.09. Hops were searched at 14 sites, which lets a form settle lower.", "HSE06, relaxed": -0.29}, {"member": "In:Ga:Zn = 2:1:3, cooled at 10 K/ps", "note": "Over 14 of 14 sites, with a standard error of about 0.09. Hops were searched at 14 sites, which lets a form settle lower.", "HSE06, relaxed": -0.38}, {"member": "In:Ga:Zn = 1:1:2, cooled at 30 K/ps", "note": "Over 16 of 16 sites, with a standard error of about 0.10. Hops were searched at 15 sites, which lets a form settle lower.", "HSE06, relaxed": -0.69}, {"member": "In:Ga:Zn = 0:1:1, cooled at 10 K/ps", "note": "Over 16 of 16 sites, with a standard error of about 0.06. Hops were searched at 14 sites, which lets a form settle lower.", "HSE06, relaxed": -1.15}]}, {"quantity": "the mean over sites of the level (−1/−2) from the conduction edge, in eV", "methods_and_checks": ["Plane-wave PAW DFT in our DFT code, in periodic amorphous cells of about 72 metal atoms that a learned potential quenched and r²SCAN relaxed. r²SCAN found the structures, and the hybrids are single points there. DD-PBE0 has 1/ε∞ of exact exchange, and HISS is a double range-separated hybrid. Each site is an O that was chosen at random, apart from its cell's others. \"HSE06, relaxed\" is no single point, but has each structure converged again in HSE06. At each charge DFT relaxed starting structures about the site. Where a first round of those gave a form of the wanted sort, with an even number of electrons, a learned potential proposed more. The lowest form of that sort was taken, which needn't be the lowest in the cell. Where hops were searched, it then settled, step by step, into any lower minimum that it reaches with its charge kept, either over less than 0.2 eV or, if that minimum is no hop away, by a way no higher than its lowest hop. The film wasn't annealed about it. At −2 the added O is an oxide ion like the rest, and is taken to be the one that is left over when all O are matched to the perfect film's sites by the least movement. At 0 two O are bonded, as a peroxide. The first starts lay within about 3.5 Å of the chosen O, and were followed wherever they relaxed to. The charge −1, which has one hole within 4.2 Å of the added O, was searched from their forms. A single hole counts as trapped if two atoms have at least 0.45 of its spin in r²SCAN, by Hirshfeld's moments. r²SCAN tends to spread a hole, and to distort the film too little about it. It may find none where a hybrid would, and the hybrids' single points may bind one too weakly. That, or a missed form, would make the correlation energy U too low. So a hole was also relaxed in HSE06 directly, with the metals pushed back from one O near the defect, and the spin set there. It began from r²SCAN's lowest minimum, or from the form with no hole, and r²SCAN's starts may include its result. In \"HSE06, relaxed\", levels and comparisons between sites take the lower of the two forms, unless that hole went over 4.2 Å away. Where it's over 0.1 eV the lower, those comparisons leave out the other methods' values that involve this charge, as a film's means always do. They leave out those values in every method where HSE06's hole didn't stay at the defect, and r²SCAN's lies over 0.2 eV above one that spread or went elsewhere. A formation energy has the Fermi level at the same method's conduction edge, counts O from ½O₂ at rest, and has Kumagai and Oba's correction for a charge's images. A level (q/q′) is the Fermi level at which those charges' lowest forms tie. Unless they say otherwise, levels are counted from the same method's conduction edge in the perfect cell, with its atoms at rest, so a positive one is in the band. The valence edge is that cell's highest filled level, and a level under it means that the holes would rather be in the band. Two charges' forms may lie at different places, and what is calculated from both then includes the energy of that move. A site that has no such form, as one that traps nothing, has no value. Two sites that lead to one form count once. The methods share their sites, so they can agree on a difference that is only the sites' scatter. At 30 sites of ten such defects in three compositions, r²SCAN's search was repeated with up to twice the starts and other random shakes. Of their 55 forms, 51 kept their energy within 0.05 eV. The other four differed by 0.3 to 0.5 eV (20 to 35% of r²SCAN's mean gap), two each way, so a search can miss a lower form. In cells four times as large, relaxed again in r²SCAN at the lower cutoff and with no new search, 55 formation energies moved by 0.13 eV, and 39 levels by 0.12 (root mean squares; both about 9% of that gap). Those of charged added O, of two holes and of two trapped electrons moved by up to 0.5. At the same structures, 16 r²SCAN levels differed in VASP by 0.04 eV, and 47 formation energies by 0.08 (root mean squares; 3 and 6% of that gap). From each method's conduction edge, 27 two-electron levels of added O, and of N, F or Cl in an O's place, lay on average 0.60 eV higher in r²SCAN than in the RPA with G₀W₀'s edge, and 0.42 higher in HSE06 (20 and 14% of G₀W₀'s gap). DD-PBE0's and HISS's differed from the RPA's by 2 and 4% of it (root mean squares). No energy or level of this defect in an amorphous film was compared with a measurement, so those and their trends with composition are unchecked. We found no sound measured energy of a peroxide of In, Ga or Zn. In crystals, the enthalpies of making Li₂O₂, SrO₂ and BaO₂ from their metals' oxides and O₂ were compared with measured ones, at 298 K and with r²SCAN's harmonic modes. HSE06's were too high by 0.29 eV for each added O (a root mean square; 49% of their size), which misses our bar of 0.2 eV, DD-PBE0's by 49%, HISS's by 41% and r²SCAN's by 27%. HSE06's changes between metals were off by 17% of the measured changes, within our bar of 50%. HSE06's gap of amorphous InGaZnO₄ is 21% under measured ones, and DD-PBE0's and HISS's are 8 to 9% over."], "members": [{"member": "In:Ga:Zn = 1:0:1, cooled at 10 K/ps", "note": "Over 12 of 14 sites, with a standard error of about 0.06. Hops were searched at 14 sites, which lets a form settle lower.", "HSE06, relaxed": -1.02}, {"member": "In:Ga:Zn = 5:1:6, cooled at 10 K/ps", "note": "Over 12 of 14 sites, with a standard error of about 0.07. Hops were searched at 14 sites, which lets a form settle lower.", "HSE06, relaxed": -1.16}, {"member": "In:Ga:Zn = 2:1:3, cooled at 10 K/ps", "note": "Over 13 of 14 sites, with a standard error of about 0.07. Hops were searched at 14 sites, which lets a form settle lower.", "HSE06, relaxed": -1.21}, {"member": "In:Ga:Zn = 1:1:2, cooled at 30 K/ps", "note": "Over 13 of 16 sites, with a standard error of about 0.07. Hops were searched at 15 sites, which lets a form settle lower.", "HSE06, relaxed": -1.49}, {"member": "In:Ga:Zn = 0:1:1, cooled at 10 K/ps", "note": "Over 14 of 16 sites, with a standard error of about 0.05. Hops were searched at 14 sites, which lets a form settle lower.", "HSE06, relaxed": -1.81}]}, {"quantity": "the mean over sites of the level (0/−2) over the valence edge, in eV", "methods_and_checks": ["Plane-wave PAW DFT in our DFT code, in periodic amorphous cells of about 72 metal atoms that a learned potential quenched and r²SCAN relaxed. r²SCAN found the structures, and the hybrids are single points there. DD-PBE0 has 1/ε∞ of exact exchange, and HISS is a double range-separated hybrid. Each site is an O that was chosen at random, apart from its cell's others. \"HSE06, relaxed\" is no single point, but has each structure converged again in HSE06. At each charge DFT relaxed starting structures about the site. Where a first round of those gave a form of the wanted sort, with an even number of electrons, a learned potential proposed more. The lowest form of that sort was taken, which needn't be the lowest in the cell. Where hops were searched, it then settled, step by step, into any lower minimum that it reaches with its charge kept, either over less than 0.2 eV or, if that minimum is no hop away, by a way no higher than its lowest hop. The film wasn't annealed about it. At −2 the added O is an oxide ion like the rest, and is taken to be the one that is left over when all O are matched to the perfect film's sites by the least movement. At 0 two O are bonded, as a peroxide. The first starts lay within about 3.5 Å of the chosen O, and were followed wherever they relaxed to. The charge −1, which has one hole within 4.2 Å of the added O, was searched from their forms. A single hole counts as trapped if two atoms have at least 0.45 of its spin in r²SCAN, by Hirshfeld's moments. r²SCAN tends to spread a hole, and to distort the film too little about it. It may find none where a hybrid would, and the hybrids' single points may bind one too weakly. That, or a missed form, would make the correlation energy U too low. So a hole was also relaxed in HSE06 directly, with the metals pushed back from one O near the defect, and the spin set there. It began from r²SCAN's lowest minimum, or from the form with no hole, and r²SCAN's starts may include its result. In \"HSE06, relaxed\", levels and comparisons between sites take the lower of the two forms, unless that hole went over 4.2 Å away. Where it's over 0.1 eV the lower, those comparisons leave out the other methods' values that involve this charge, as a film's means always do. They leave out those values in every method where HSE06's hole didn't stay at the defect, and r²SCAN's lies over 0.2 eV above one that spread or went elsewhere. A formation energy has the Fermi level at the same method's conduction edge, counts O from ½O₂ at rest, and has Kumagai and Oba's correction for a charge's images. A level (q/q′) is the Fermi level at which those charges' lowest forms tie. Unless they say otherwise, levels are counted from the same method's conduction edge in the perfect cell, with its atoms at rest, so a positive one is in the band. The valence edge is that cell's highest filled level, and a level under it means that the holes would rather be in the band. Two charges' forms may lie at different places, and what is calculated from both then includes the energy of that move. A site that has no such form, as one that traps nothing, has no value. Two sites that lead to one form count once. The methods share their sites, so they can agree on a difference that is only the sites' scatter. At 30 sites of ten such defects in three compositions, r²SCAN's search was repeated with up to twice the starts and other random shakes. Of their 55 forms, 51 kept their energy within 0.05 eV. The other four differed by 0.3 to 0.5 eV (20 to 35% of r²SCAN's mean gap), two each way, so a search can miss a lower form. In cells four times as large, relaxed again in r²SCAN at the lower cutoff and with no new search, 55 formation energies moved by 0.13 eV, and 39 levels by 0.12 (root mean squares; both about 9% of that gap). Those of charged added O, of two holes and of two trapped electrons moved by up to 0.5. At the same structures, 16 r²SCAN levels differed in VASP by 0.04 eV, and 47 formation energies by 0.08 (root mean squares; 3 and 6% of that gap). From each method's conduction edge, 27 two-electron levels of added O, and of N, F or Cl in an O's place, lay on average 0.60 eV higher in r²SCAN than in the RPA with G₀W₀'s edge, and 0.42 higher in HSE06 (20 and 14% of G₀W₀'s gap). DD-PBE0's and HISS's differed from the RPA's by 2 and 4% of it (root mean squares). No energy or level of this defect in an amorphous film was compared with a measurement, so those and their trends with composition are unchecked. We found no sound measured energy of a peroxide of In, Ga or Zn. In crystals, the enthalpies of making Li₂O₂, SrO₂ and BaO₂ from their metals' oxides and O₂ were compared with measured ones, at 298 K and with r²SCAN's harmonic modes. HSE06's were too high by 0.29 eV for each added O (a root mean square; 49% of their size), which misses our bar of 0.2 eV, DD-PBE0's by 49%, HISS's by 41% and r²SCAN's by 27%. HSE06's changes between metals were off by 17% of the measured changes, within our bar of 50%. HSE06's gap of amorphous InGaZnO₄ is 21% under measured ones, and DD-PBE0's and HISS's are 8 to 9% over."], "members": [{"member": "In:Ga:Zn = 1:0:1, cooled at 10 K/ps", "note": "Over 12 of 14 sites, with a standard error of about 0.04. Hops were searched at 14 sites, which lets a form settle lower.", "r²SCAN": 0.46, "HSE06": 1.4, "DD-PBE0": 1.77, "HISS": 1.88, "HSE06, relaxed": 1.43}, {"member": "In:Ga:Zn = 5:1:6, cooled at 10 K/ps", "note": "Over 13 of 14 sites, with a standard error of about 0.04. Hops were searched at 14 sites, which lets a form settle lower.", "r²SCAN": 0.53, "HSE06": 1.47, "DD-PBE0": 1.89, "HISS": 1.95, "HSE06, relaxed": 1.49}, {"member": "In:Ga:Zn = 2:1:3, cooled at 10 K/ps", "note": "Over 14 of 14 sites, with a standard error of about 0.06. Hops were searched at 14 sites, which lets a form settle lower.", "r²SCAN": 0.42, "HSE06": 1.41, "DD-PBE0": 1.86, "HISS": 1.93, "HSE06, relaxed": 1.44}, {"member": "In:Ga:Zn = 1:1:2, cooled at 30 K/ps", "note": "Over 15 of 16 sites, with a standard error of about 0.07. Hops were searched at 15 sites, which lets a form settle lower.", "r²SCAN": 0.44, "HSE06": 1.38, "DD-PBE0": 1.94, "HISS": 1.86, "HSE06, relaxed": 1.4}, {"member": "In:Ga:Zn = 0:1:1, cooled at 10 K/ps", "note": "Over 16 of 16 sites, with a standard error of about 0.05. Hops were searched at 14 sites, which lets a form settle lower.", "r²SCAN": 0.47, "HSE06": 1.47, "DD-PBE0": 2.21, "HISS": 1.99, "HSE06, relaxed": 1.49}], "agreement": {"margin": 0.1, "all methods": {"on_each_member's_sign": {"agree": 5, "disagree": 0}, "on_each_pair's_order": {"agree": 0, "disagree": 0, "too_close_to_tell": 10}}, "HSE06 against r²SCAN": {"on_each_member's_sign": {"agree": 5, "disagree": 0}, "on_each_pair's_order": {"agree": 0, "disagree": 0, "too_close_to_tell": 10}, "mean_difference": 0.962, "mean_absolute_difference_as_percent_of_the_mean_size": 207.3, "mean_absolute_difference_in_changes_between_members_as_percent_of_their_mean_size": null}, "DD-PBE0 against r²SCAN": {"on_each_member's_sign": {"agree": 5, "disagree": 0}, "on_each_pair's_order": {"agree": 0, "disagree": 0, "too_close_to_tell": 10}, "mean_difference": 1.47, "mean_absolute_difference_as_percent_of_the_mean_size": 316.8, "mean_absolute_difference_in_changes_between_members_as_percent_of_their_mean_size": null}, "HISS against r²SCAN": {"on_each_member's_sign": {"agree": 5, "disagree": 0}, "on_each_pair's_order": {"agree": 0, "disagree": 0, "too_close_to_tell": 10}, "mean_difference": 1.46, "mean_absolute_difference_as_percent_of_the_mean_size": 314.2, "mean_absolute_difference_in_changes_between_members_as_percent_of_their_mean_size": null}, "HSE06, relaxed against r²SCAN": {"on_each_member's_sign": {"agree": 5, "disagree": 0}, "on_each_pair's_order": {"agree": 0, "disagree": 0, "too_close_to_tell": 10}, "mean_difference": 0.986, "mean_absolute_difference_as_percent_of_the_mean_size": 212.5, "mean_absolute_difference_in_changes_between_members_as_percent_of_their_mean_size": null}}}, {"quantity": "the mean over sites of the level (0/−1) over the valence edge, in eV", "methods_and_checks": ["Plane-wave PAW DFT in our DFT code, in periodic amorphous cells of about 72 metal atoms that a learned potential quenched and r²SCAN relaxed. r²SCAN found the structures, and the hybrids are single points there. DD-PBE0 has 1/ε∞ of exact exchange, and HISS is a double range-separated hybrid. Each site is an O that was chosen at random, apart from its cell's others. \"HSE06, relaxed\" is no single point, but has each structure converged again in HSE06. At each charge DFT relaxed starting structures about the site. Where a first round of those gave a form of the wanted sort, with an even number of electrons, a learned potential proposed more. The lowest form of that sort was taken, which needn't be the lowest in the cell. Where hops were searched, it then settled, step by step, into any lower minimum that it reaches with its charge kept, either over less than 0.2 eV or, if that minimum is no hop away, by a way no higher than its lowest hop. The film wasn't annealed about it. At −2 the added O is an oxide ion like the rest, and is taken to be the one that is left over when all O are matched to the perfect film's sites by the least movement. At 0 two O are bonded, as a peroxide. The first starts lay within about 3.5 Å of the chosen O, and were followed wherever they relaxed to. The charge −1, which has one hole within 4.2 Å of the added O, was searched from their forms. A single hole counts as trapped if two atoms have at least 0.45 of its spin in r²SCAN, by Hirshfeld's moments. r²SCAN tends to spread a hole, and to distort the film too little about it. It may find none where a hybrid would, and the hybrids' single points may bind one too weakly. That, or a missed form, would make the correlation energy U too low. So a hole was also relaxed in HSE06 directly, with the metals pushed back from one O near the defect, and the spin set there. It began from r²SCAN's lowest minimum, or from the form with no hole, and r²SCAN's starts may include its result. In \"HSE06, relaxed\", levels and comparisons between sites take the lower of the two forms, unless that hole went over 4.2 Å away. Where it's over 0.1 eV the lower, those comparisons leave out the other methods' values that involve this charge, as a film's means always do. They leave out those values in every method where HSE06's hole didn't stay at the defect, and r²SCAN's lies over 0.2 eV above one that spread or went elsewhere. A formation energy has the Fermi level at the same method's conduction edge, counts O from ½O₂ at rest, and has Kumagai and Oba's correction for a charge's images. A level (q/q′) is the Fermi level at which those charges' lowest forms tie. Unless they say otherwise, levels are counted from the same method's conduction edge in the perfect cell, with its atoms at rest, so a positive one is in the band. The valence edge is that cell's highest filled level, and a level under it means that the holes would rather be in the band. Two charges' forms may lie at different places, and what is calculated from both then includes the energy of that move. A site that has no such form, as one that traps nothing, has no value. Two sites that lead to one form count once. The methods share their sites, so they can agree on a difference that is only the sites' scatter. At 30 sites of ten such defects in three compositions, r²SCAN's search was repeated with up to twice the starts and other random shakes. Of their 55 forms, 51 kept their energy within 0.05 eV. The other four differed by 0.3 to 0.5 eV (20 to 35% of r²SCAN's mean gap), two each way, so a search can miss a lower form. In cells four times as large, relaxed again in r²SCAN at the lower cutoff and with no new search, 55 formation energies moved by 0.13 eV, and 39 levels by 0.12 (root mean squares; both about 9% of that gap). Those of charged added O, of two holes and of two trapped electrons moved by up to 0.5. At the same structures, 16 r²SCAN levels differed in VASP by 0.04 eV, and 47 formation energies by 0.08 (root mean squares; 3 and 6% of that gap). From each method's conduction edge, 27 two-electron levels of added O, and of N, F or Cl in an O's place, lay on average 0.60 eV higher in r²SCAN than in the RPA with G₀W₀'s edge, and 0.42 higher in HSE06 (20 and 14% of G₀W₀'s gap). DD-PBE0's and HISS's differed from the RPA's by 2 and 4% of it (root mean squares). No energy or level of this defect in an amorphous film was compared with a measurement, so those and their trends with composition are unchecked. We found no sound measured energy of a peroxide of In, Ga or Zn. In crystals, the enthalpies of making Li₂O₂, SrO₂ and BaO₂ from their metals' oxides and O₂ were compared with measured ones, at 298 K and with r²SCAN's harmonic modes. HSE06's were too high by 0.29 eV for each added O (a root mean square; 49% of their size), which misses our bar of 0.2 eV, DD-PBE0's by 49%, HISS's by 41% and r²SCAN's by 27%. HSE06's changes between metals were off by 17% of the measured changes, within our bar of 50%. HSE06's gap of amorphous InGaZnO₄ is 21% under measured ones, and DD-PBE0's and HISS's are 8 to 9% over."], "members": [{"member": "In:Ga:Zn = 1:0:1, cooled at 10 K/ps", "note": "Over 12 of 14 sites, with a standard error of about 0.06. Hops were searched at 14 sites, which lets a form settle lower.", "HSE06, relaxed": 1.81}, {"member": "In:Ga:Zn = 5:1:6, cooled at 10 K/ps", "note": "Over 14 of 14 sites, with a standard error of about 0.09. Hops were searched at 14 sites, which lets a form settle lower.", "HSE06, relaxed": 1.93}, {"member": "In:Ga:Zn = 2:1:3, cooled at 10 K/ps", "note": "Over 14 of 14 sites, with a standard error of about 0.09. Hops were searched at 14 sites, which lets a form settle lower.", "HSE06, relaxed": 1.87}, {"member": "In:Ga:Zn = 1:1:2, cooled at 30 K/ps", "note": "Over 16 of 16 sites, with a standard error of about 0.11. Hops were searched at 15 sites, which lets a form settle lower.", "HSE06, relaxed": 1.83}, {"member": "In:Ga:Zn = 0:1:1, cooled at 10 K/ps", "note": "Over 16 of 16 sites, with a standard error of about 0.06. Hops were searched at 14 sites, which lets a form settle lower.", "HSE06, relaxed": 1.81}]}, {"quantity": "the mean over sites of the level (−1/−2) over the valence edge, in eV", "methods_and_checks": ["Plane-wave PAW DFT in our DFT code, in periodic amorphous cells of about 72 metal atoms that a learned potential quenched and r²SCAN relaxed. r²SCAN found the structures, and the hybrids are single points there. DD-PBE0 has 1/ε∞ of exact exchange, and HISS is a double range-separated hybrid. Each site is an O that was chosen at random, apart from its cell's others. \"HSE06, relaxed\" is no single point, but has each structure converged again in HSE06. At each charge DFT relaxed starting structures about the site. Where a first round of those gave a form of the wanted sort, with an even number of electrons, a learned potential proposed more. The lowest form of that sort was taken, which needn't be the lowest in the cell. Where hops were searched, it then settled, step by step, into any lower minimum that it reaches with its charge kept, either over less than 0.2 eV or, if that minimum is no hop away, by a way no higher than its lowest hop. The film wasn't annealed about it. At −2 the added O is an oxide ion like the rest, and is taken to be the one that is left over when all O are matched to the perfect film's sites by the least movement. At 0 two O are bonded, as a peroxide. The first starts lay within about 3.5 Å of the chosen O, and were followed wherever they relaxed to. The charge −1, which has one hole within 4.2 Å of the added O, was searched from their forms. A single hole counts as trapped if two atoms have at least 0.45 of its spin in r²SCAN, by Hirshfeld's moments. r²SCAN tends to spread a hole, and to distort the film too little about it. It may find none where a hybrid would, and the hybrids' single points may bind one too weakly. That, or a missed form, would make the correlation energy U too low. So a hole was also relaxed in HSE06 directly, with the metals pushed back from one O near the defect, and the spin set there. It began from r²SCAN's lowest minimum, or from the form with no hole, and r²SCAN's starts may include its result. In \"HSE06, relaxed\", levels and comparisons between sites take the lower of the two forms, unless that hole went over 4.2 Å away. Where it's over 0.1 eV the lower, those comparisons leave out the other methods' values that involve this charge, as a film's means always do. They leave out those values in every method where HSE06's hole didn't stay at the defect, and r²SCAN's lies over 0.2 eV above one that spread or went elsewhere. A formation energy has the Fermi level at the same method's conduction edge, counts O from ½O₂ at rest, and has Kumagai and Oba's correction for a charge's images. A level (q/q′) is the Fermi level at which those charges' lowest forms tie. Unless they say otherwise, levels are counted from the same method's conduction edge in the perfect cell, with its atoms at rest, so a positive one is in the band. The valence edge is that cell's highest filled level, and a level under it means that the holes would rather be in the band. Two charges' forms may lie at different places, and what is calculated from both then includes the energy of that move. A site that has no such form, as one that traps nothing, has no value. Two sites that lead to one form count once. The methods share their sites, so they can agree on a difference that is only the sites' scatter. At 30 sites of ten such defects in three compositions, r²SCAN's search was repeated with up to twice the starts and other random shakes. Of their 55 forms, 51 kept their energy within 0.05 eV. The other four differed by 0.3 to 0.5 eV (20 to 35% of r²SCAN's mean gap), two each way, so a search can miss a lower form. In cells four times as large, relaxed again in r²SCAN at the lower cutoff and with no new search, 55 formation energies moved by 0.13 eV, and 39 levels by 0.12 (root mean squares; both about 9% of that gap). Those of charged added O, of two holes and of two trapped electrons moved by up to 0.5. At the same structures, 16 r²SCAN levels differed in VASP by 0.04 eV, and 47 formation energies by 0.08 (root mean squares; 3 and 6% of that gap). From each method's conduction edge, 27 two-electron levels of added O, and of N, F or Cl in an O's place, lay on average 0.60 eV higher in r²SCAN than in the RPA with G₀W₀'s edge, and 0.42 higher in HSE06 (20 and 14% of G₀W₀'s gap). DD-PBE0's and HISS's differed from the RPA's by 2 and 4% of it (root mean squares). No energy or level of this defect in an amorphous film was compared with a measurement, so those and their trends with composition are unchecked. We found no sound measured energy of a peroxide of In, Ga or Zn. In crystals, the enthalpies of making Li₂O₂, SrO₂ and BaO₂ from their metals' oxides and O₂ were compared with measured ones, at 298 K and with r²SCAN's harmonic modes. HSE06's were too high by 0.29 eV for each added O (a root mean square; 49% of their size), which misses our bar of 0.2 eV, DD-PBE0's by 49%, HISS's by 41% and r²SCAN's by 27%. HSE06's changes between metals were off by 17% of the measured changes, within our bar of 50%. HSE06's gap of amorphous InGaZnO₄ is 21% under measured ones, and DD-PBE0's and HISS's are 8 to 9% over."], "members": [{"member": "In:Ga:Zn = 1:0:1, cooled at 10 K/ps", "note": "Over 12 of 14 sites, with a standard error of about 0.05. Hops were searched at 14 sites, which lets a form settle lower.", "HSE06, relaxed": 1.01}, {"member": "In:Ga:Zn = 5:1:6, cooled at 10 K/ps", "note": "Over 12 of 14 sites, with a standard error of about 0.06. Hops were searched at 14 sites, which lets a form settle lower.", "HSE06, relaxed": 1.06}, {"member": "In:Ga:Zn = 2:1:3, cooled at 10 K/ps", "note": "Over 13 of 14 sites, with a standard error of about 0.06. Hops were searched at 14 sites, which lets a form settle lower.", "HSE06, relaxed": 1.03}, {"member": "In:Ga:Zn = 1:1:2, cooled at 30 K/ps", "note": "Over 13 of 16 sites, with a standard error of about 0.07. Hops were searched at 15 sites, which lets a form settle lower.", "HSE06, relaxed": 1.03}, {"member": "In:Ga:Zn = 0:1:1, cooled at 10 K/ps", "note": "Over 14 of 16 sites, with a standard error of about 0.07. Hops were searched at 14 sites, which lets a form settle lower.", "HSE06, relaxed": 1.15}]}, {"quantity": "the mean over sites of the correlation energy U, which is the second electron's level less the first's, in eV", "methods_and_checks": ["Plane-wave PAW DFT in our DFT code, in periodic amorphous cells of about 72 metal atoms that a learned potential quenched and r²SCAN relaxed. r²SCAN found the structures, and the hybrids are single points there. DD-PBE0 has 1/ε∞ of exact exchange, and HISS is a double range-separated hybrid. Each site is an O that was chosen at random, apart from its cell's others. \"HSE06, relaxed\" is no single point, but has each structure converged again in HSE06. At each charge DFT relaxed starting structures about the site. Where a first round of those gave a form of the wanted sort, with an even number of electrons, a learned potential proposed more. The lowest form of that sort was taken, which needn't be the lowest in the cell. Where hops were searched, it then settled, step by step, into any lower minimum that it reaches with its charge kept, either over less than 0.2 eV or, if that minimum is no hop away, by a way no higher than its lowest hop. The film wasn't annealed about it. At −2 the added O is an oxide ion like the rest, and is taken to be the one that is left over when all O are matched to the perfect film's sites by the least movement. At 0 two O are bonded, as a peroxide. The first starts lay within about 3.5 Å of the chosen O, and were followed wherever they relaxed to. The charge −1, which has one hole within 4.2 Å of the added O, was searched from their forms. A single hole counts as trapped if two atoms have at least 0.45 of its spin in r²SCAN, by Hirshfeld's moments. r²SCAN tends to spread a hole, and to distort the film too little about it. It may find none where a hybrid would, and the hybrids' single points may bind one too weakly. That, or a missed form, would make the correlation energy U too low. So a hole was also relaxed in HSE06 directly, with the metals pushed back from one O near the defect, and the spin set there. It began from r²SCAN's lowest minimum, or from the form with no hole, and r²SCAN's starts may include its result. In \"HSE06, relaxed\", levels and comparisons between sites take the lower of the two forms, unless that hole went over 4.2 Å away. Where it's over 0.1 eV the lower, those comparisons leave out the other methods' values that involve this charge, as a film's means always do. They leave out those values in every method where HSE06's hole didn't stay at the defect, and r²SCAN's lies over 0.2 eV above one that spread or went elsewhere. A formation energy has the Fermi level at the same method's conduction edge, counts O from ½O₂ at rest, and has Kumagai and Oba's correction for a charge's images. A level (q/q′) is the Fermi level at which those charges' lowest forms tie. Unless they say otherwise, levels are counted from the same method's conduction edge in the perfect cell, with its atoms at rest, so a positive one is in the band. The valence edge is that cell's highest filled level, and a level under it means that the holes would rather be in the band. Two charges' forms may lie at different places, and what is calculated from both then includes the energy of that move. A site that has no such form, as one that traps nothing, has no value. Two sites that lead to one form count once. The methods share their sites, so they can agree on a difference that is only the sites' scatter. At 30 sites of ten such defects in three compositions, r²SCAN's search was repeated with up to twice the starts and other random shakes. Of their 55 forms, 51 kept their energy within 0.05 eV. The other four differed by 0.3 to 0.5 eV (20 to 35% of r²SCAN's mean gap), two each way, so a search can miss a lower form. In cells four times as large, relaxed again in r²SCAN at the lower cutoff and with no new search, 55 formation energies moved by 0.13 eV, and 39 levels by 0.12 (root mean squares; both about 9% of that gap). Those of charged added O, of two holes and of two trapped electrons moved by up to 0.5. At the same structures, 16 r²SCAN levels differed in VASP by 0.04 eV, and 47 formation energies by 0.08 (root mean squares; 3 and 6% of that gap). From each method's conduction edge, 27 two-electron levels of added O, and of N, F or Cl in an O's place, lay on average 0.60 eV higher in r²SCAN than in the RPA with G₀W₀'s edge, and 0.42 higher in HSE06 (20 and 14% of G₀W₀'s gap). DD-PBE0's and HISS's differed from the RPA's by 2 and 4% of it (root mean squares). No energy or level of this defect in an amorphous film was compared with a measurement, so those and their trends with composition are unchecked. We found no sound measured energy of a peroxide of In, Ga or Zn. In crystals, the enthalpies of making Li₂O₂, SrO₂ and BaO₂ from their metals' oxides and O₂ were compared with measured ones, at 298 K and with r²SCAN's harmonic modes. HSE06's were too high by 0.29 eV for each added O (a root mean square; 49% of their size), which misses our bar of 0.2 eV, DD-PBE0's by 49%, HISS's by 41% and r²SCAN's by 27%. HSE06's changes between metals were off by 17% of the measured changes, within our bar of 50%. HSE06's gap of amorphous InGaZnO₄ is 21% under measured ones, and DD-PBE0's and HISS's are 8 to 9% over."], "members": [{"member": "In:Ga:Zn = 1:0:1, cooled at 10 K/ps", "note": "Over 12 of 14 sites, with a standard error of about 0.09. Hops were searched at 14 sites, which lets a form settle lower.", "HSE06, relaxed": -0.76}, {"member": "In:Ga:Zn = 5:1:6, cooled at 10 K/ps", "note": "Over 13 of 14 sites, with a standard error of about 0.14. Hops were searched at 14 sites, which lets a form settle lower.", "HSE06, relaxed": -0.89}, {"member": "In:Ga:Zn = 2:1:3, cooled at 10 K/ps", "note": "Over 14 of 14 sites, with a standard error of about 0.09. Hops were searched at 14 sites, which lets a form settle lower.", "HSE06, relaxed": -0.86}, {"member": "In:Ga:Zn = 1:1:2, cooled at 30 K/ps", "note": "Over 15 of 16 sites, with a standard error of about 0.09. Hops were searched at 15 sites, which lets a form settle lower.", "HSE06, relaxed": -0.75}, {"member": "In:Ga:Zn = 0:1:1, cooled at 10 K/ps", "note": "Over 16 of 16 sites, with a standard error of about 0.07. Hops were searched at 14 sites, which lets a form settle lower.", "HSE06, relaxed": -0.66}]}, {"quantity": "the mean over sites of the formation energy at charge 0, in eV", "methods_and_checks": ["Plane-wave PAW DFT in our DFT code, in periodic amorphous cells of about 72 metal atoms that a learned potential quenched and r²SCAN relaxed. r²SCAN found the structures, and the hybrids are single points there. DD-PBE0 has 1/ε∞ of exact exchange, and HISS is a double range-separated hybrid. Each site is an O that was chosen at random, apart from its cell's others. \"HSE06, relaxed\" is no single point, but has each structure converged again in HSE06. At each charge DFT relaxed starting structures about the site. Where a first round of those gave a form of the wanted sort, with an even number of electrons, a learned potential proposed more. The lowest form of that sort was taken, which needn't be the lowest in the cell. Where hops were searched, it then settled, step by step, into any lower minimum that it reaches with its charge kept, either over less than 0.2 eV or, if that minimum is no hop away, by a way no higher than its lowest hop. The film wasn't annealed about it. At −2 the added O is an oxide ion like the rest, and is taken to be the one that is left over when all O are matched to the perfect film's sites by the least movement. At 0 two O are bonded, as a peroxide. The first starts lay within about 3.5 Å of the chosen O, and were followed wherever they relaxed to. The charge −1, which has one hole within 4.2 Å of the added O, was searched from their forms. A single hole counts as trapped if two atoms have at least 0.45 of its spin in r²SCAN, by Hirshfeld's moments. r²SCAN tends to spread a hole, and to distort the film too little about it. It may find none where a hybrid would, and the hybrids' single points may bind one too weakly. That, or a missed form, would make the correlation energy U too low. So a hole was also relaxed in HSE06 directly, with the metals pushed back from one O near the defect, and the spin set there. It began from r²SCAN's lowest minimum, or from the form with no hole, and r²SCAN's starts may include its result. In \"HSE06, relaxed\", levels and comparisons between sites take the lower of the two forms, unless that hole went over 4.2 Å away. Where it's over 0.1 eV the lower, those comparisons leave out the other methods' values that involve this charge, as a film's means always do. They leave out those values in every method where HSE06's hole didn't stay at the defect, and r²SCAN's lies over 0.2 eV above one that spread or went elsewhere. A formation energy has the Fermi level at the same method's conduction edge, counts O from ½O₂ at rest, and has Kumagai and Oba's correction for a charge's images. A level (q/q′) is the Fermi level at which those charges' lowest forms tie. Unless they say otherwise, levels are counted from the same method's conduction edge in the perfect cell, with its atoms at rest, so a positive one is in the band. The valence edge is that cell's highest filled level, and a level under it means that the holes would rather be in the band. Two charges' forms may lie at different places, and what is calculated from both then includes the energy of that move. A site that has no such form, as one that traps nothing, has no value. Two sites that lead to one form count once. The methods share their sites, so they can agree on a difference that is only the sites' scatter. At 30 sites of ten such defects in three compositions, r²SCAN's search was repeated with up to twice the starts and other random shakes. Of their 55 forms, 51 kept their energy within 0.05 eV. The other four differed by 0.3 to 0.5 eV (20 to 35% of r²SCAN's mean gap), two each way, so a search can miss a lower form. In cells four times as large, relaxed again in r²SCAN at the lower cutoff and with no new search, 55 formation energies moved by 0.13 eV, and 39 levels by 0.12 (root mean squares; both about 9% of that gap). Those of charged added O, of two holes and of two trapped electrons moved by up to 0.5. At the same structures, 16 r²SCAN levels differed in VASP by 0.04 eV, and 47 formation energies by 0.08 (root mean squares; 3 and 6% of that gap). From each method's conduction edge, 27 two-electron levels of added O, and of N, F or Cl in an O's place, lay on average 0.60 eV higher in r²SCAN than in the RPA with G₀W₀'s edge, and 0.42 higher in HSE06 (20 and 14% of G₀W₀'s gap). DD-PBE0's and HISS's differed from the RPA's by 2 and 4% of it (root mean squares). No energy or level of this defect in an amorphous film was compared with a measurement, so those and their trends with composition are unchecked. We found no sound measured energy of a peroxide of In, Ga or Zn. In crystals, the enthalpies of making Li₂O₂, SrO₂ and BaO₂ from their metals' oxides and O₂ were compared with measured ones, at 298 K and with r²SCAN's harmonic modes. HSE06's were too high by 0.29 eV for each added O (a root mean square; 49% of their size), which misses our bar of 0.2 eV, DD-PBE0's by 49%, HISS's by 41% and r²SCAN's by 27%. HSE06's changes between metals were off by 17% of the measured changes, within our bar of 50%. HSE06's gap of amorphous InGaZnO₄ is 21% under measured ones, and DD-PBE0's and HISS's are 8 to 9% over."], "members": [{"member": "In:Ga:Zn = 1:0:1, cooled at 10 K/ps", "note": "Over 12 of 14 sites, with a standard error of about 0.04. Hops were searched at 14 sites, which lets a form settle lower.", "r²SCAN": 0.68, "HSE06": 0.86, "DD-PBE0": 0.85, "HISS": 0.76, "HSE06, relaxed": 0.85}, {"member": "In:Ga:Zn = 5:1:6, cooled at 10 K/ps", "note": "Over 14 of 14 sites, with a standard error of about 0.08. Hops were searched at 14 sites, which lets a form settle lower.", "r²SCAN": 0.57, "HSE06": 0.75, "DD-PBE0": 0.74, "HISS": 0.64, "HSE06, relaxed": 0.74}, {"member": "In:Ga:Zn = 2:1:3, cooled at 10 K/ps", "note": "Over 14 of 14 sites, with a standard error of about 0.07. Hops were searched at 14 sites, which lets a form settle lower.", "r²SCAN": 0.61, "HSE06": 0.76, "DD-PBE0": 0.74, "HISS": 0.61, "HSE06, relaxed": 0.75}, {"member": "In:Ga:Zn = 1:1:2, cooled at 30 K/ps", "note": "Over 15 of 16 sites, with a standard error of about 0.05. Hops were searched at 15 sites, which lets a form settle lower.", "r²SCAN": 0.74, "HSE06": 0.94, "DD-PBE0": 0.93, "HISS": 0.89, "HSE06, relaxed": 0.93}, {"member": "In:Ga:Zn = 0:1:1, cooled at 10 K/ps", "note": "Over 16 of 16 sites, with a standard error of about 0.04. Hops were searched at 14 sites, which lets a form settle lower.", "r²SCAN": 0.8, "HSE06": 0.98, "DD-PBE0": 0.96, "HISS": 0.91, "HSE06, relaxed": 0.97}], "agreement": {"margin": 0.11, "all methods": {"on_each_member's_sign": {"agree": 5, "disagree": 0}, "on_each_pair's_order": {"agree": 4, "disagree": 0, "too_close_to_tell": 6}}, "HSE06 against r²SCAN": {"on_each_member's_sign": {"agree": 5, "disagree": 0}, "on_each_pair's_order": {"agree": 5, "disagree": 0, "too_close_to_tell": 5}, "mean_difference": 0.178, "mean_absolute_difference_as_percent_of_the_mean_size": 26.2, "mean_absolute_difference_in_changes_between_members_as_percent_of_their_mean_size": 16.9}, "DD-PBE0 against r²SCAN": {"on_each_member's_sign": {"agree": 5, "disagree": 0}, "on_each_pair's_order": {"agree": 4, "disagree": 0, "too_close_to_tell": 6}, "mean_difference": 0.164, "mean_absolute_difference_as_percent_of_the_mean_size": 24.1, "mean_absolute_difference_in_changes_between_members_as_percent_of_their_mean_size": 22.0}, "HISS against r²SCAN": {"on_each_member's_sign": {"agree": 5, "disagree": 0}, "on_each_pair's_order": {"agree": 5, "disagree": 0, "too_close_to_tell": 5}, "mean_difference": 0.082, "mean_absolute_difference_as_percent_of_the_mean_size": 12.1, "mean_absolute_difference_in_changes_between_members_as_percent_of_their_mean_size": 57.6}, "HSE06, relaxed against r²SCAN": {"on_each_member's_sign": {"agree": 5, "disagree": 0}, "on_each_pair's_order": {"agree": 5, "disagree": 0, "too_close_to_tell": 5}, "mean_difference": 0.168, "mean_absolute_difference_as_percent_of_the_mean_size": 24.7, "mean_absolute_difference_in_changes_between_members_as_percent_of_their_mean_size": 16.9}}}, {"quantity": "the mean over sites of the formation energy at charge −1, in eV", "methods_and_checks": ["Plane-wave PAW DFT in our DFT code, in periodic amorphous cells of about 72 metal atoms that a learned potential quenched and r²SCAN relaxed. r²SCAN found the structures, and the hybrids are single points there. DD-PBE0 has 1/ε∞ of exact exchange, and HISS is a double range-separated hybrid. Each site is an O that was chosen at random, apart from its cell's others. \"HSE06, relaxed\" is no single point, but has each structure converged again in HSE06. At each charge DFT relaxed starting structures about the site. Where a first round of those gave a form of the wanted sort, with an even number of electrons, a learned potential proposed more. The lowest form of that sort was taken, which needn't be the lowest in the cell. Where hops were searched, it then settled, step by step, into any lower minimum that it reaches with its charge kept, either over less than 0.2 eV or, if that minimum is no hop away, by a way no higher than its lowest hop. The film wasn't annealed about it. At −2 the added O is an oxide ion like the rest, and is taken to be the one that is left over when all O are matched to the perfect film's sites by the least movement. At 0 two O are bonded, as a peroxide. The first starts lay within about 3.5 Å of the chosen O, and were followed wherever they relaxed to. The charge −1, which has one hole within 4.2 Å of the added O, was searched from their forms. A single hole counts as trapped if two atoms have at least 0.45 of its spin in r²SCAN, by Hirshfeld's moments. r²SCAN tends to spread a hole, and to distort the film too little about it. It may find none where a hybrid would, and the hybrids' single points may bind one too weakly. That, or a missed form, would make the correlation energy U too low. So a hole was also relaxed in HSE06 directly, with the metals pushed back from one O near the defect, and the spin set there. It began from r²SCAN's lowest minimum, or from the form with no hole, and r²SCAN's starts may include its result. In \"HSE06, relaxed\", levels and comparisons between sites take the lower of the two forms, unless that hole went over 4.2 Å away. Where it's over 0.1 eV the lower, those comparisons leave out the other methods' values that involve this charge, as a film's means always do. They leave out those values in every method where HSE06's hole didn't stay at the defect, and r²SCAN's lies over 0.2 eV above one that spread or went elsewhere. A formation energy has the Fermi level at the same method's conduction edge, counts O from ½O₂ at rest, and has Kumagai and Oba's correction for a charge's images. A level (q/q′) is the Fermi level at which those charges' lowest forms tie. Unless they say otherwise, levels are counted from the same method's conduction edge in the perfect cell, with its atoms at rest, so a positive one is in the band. The valence edge is that cell's highest filled level, and a level under it means that the holes would rather be in the band. Two charges' forms may lie at different places, and what is calculated from both then includes the energy of that move. A site that has no such form, as one that traps nothing, has no value. Two sites that lead to one form count once. The methods share their sites, so they can agree on a difference that is only the sites' scatter. At 30 sites of ten such defects in three compositions, r²SCAN's search was repeated with up to twice the starts and other random shakes. Of their 55 forms, 51 kept their energy within 0.05 eV. The other four differed by 0.3 to 0.5 eV (20 to 35% of r²SCAN's mean gap), two each way, so a search can miss a lower form. In cells four times as large, relaxed again in r²SCAN at the lower cutoff and with no new search, 55 formation energies moved by 0.13 eV, and 39 levels by 0.12 (root mean squares; both about 9% of that gap). Those of charged added O, of two holes and of two trapped electrons moved by up to 0.5. At the same structures, 16 r²SCAN levels differed in VASP by 0.04 eV, and 47 formation energies by 0.08 (root mean squares; 3 and 6% of that gap). From each method's conduction edge, 27 two-electron levels of added O, and of N, F or Cl in an O's place, lay on average 0.60 eV higher in r²SCAN than in the RPA with G₀W₀'s edge, and 0.42 higher in HSE06 (20 and 14% of G₀W₀'s gap). DD-PBE0's and HISS's differed from the RPA's by 2 and 4% of it (root mean squares). No energy or level of this defect in an amorphous film was compared with a measurement, so those and their trends with composition are unchecked. We found no sound measured energy of a peroxide of In, Ga or Zn. In crystals, the enthalpies of making Li₂O₂, SrO₂ and BaO₂ from their metals' oxides and O₂ were compared with measured ones, at 298 K and with r²SCAN's harmonic modes. HSE06's were too high by 0.29 eV for each added O (a root mean square; 49% of their size), which misses our bar of 0.2 eV, DD-PBE0's by 49%, HISS's by 41% and r²SCAN's by 27%. HSE06's changes between metals were off by 17% of the measured changes, within our bar of 50%. HSE06's gap of amorphous InGaZnO₄ is 21% under measured ones, and DD-PBE0's and HISS's are 8 to 9% over."], "members": [{"member": "In:Ga:Zn = 1:0:1, cooled at 10 K/ps", "note": "Over 12 of 14 sites, with a standard error of about 0.05. Hops were searched at 14 sites, which lets a form settle lower.", "HSE06, relaxed": 0.61}, {"member": "In:Ga:Zn = 5:1:6, cooled at 10 K/ps", "note": "Over 13 of 14 sites, with a standard error of about 0.07. Hops were searched at 14 sites, which lets a form settle lower.", "HSE06, relaxed": 0.45}, {"member": "In:Ga:Zn = 2:1:3, cooled at 10 K/ps", "note": "Over 13 of 14 sites, with a standard error of about 0.08. Hops were searched at 14 sites, which lets a form settle lower.", "HSE06, relaxed": 0.39}, {"member": "In:Ga:Zn = 1:1:2, cooled at 30 K/ps", "note": "Over 14 of 16 sites, with a standard error of about 0.09. Hops were searched at 15 sites, which lets a form settle lower.", "HSE06, relaxed": 0.3}, {"member": "In:Ga:Zn = 0:1:1, cooled at 10 K/ps", "note": "Over 13 of 16 sites, with a standard error of about 0.07. Hops were searched at 14 sites, which lets a form settle lower.", "HSE06, relaxed": -0.14}]}, {"quantity": "the mean over sites of the formation energy at charge −2, in eV", "methods_and_checks": ["Plane-wave PAW DFT in our DFT code, in periodic amorphous cells of about 72 metal atoms that a learned potential quenched and r²SCAN relaxed. r²SCAN found the structures, and the hybrids are single points there. DD-PBE0 has 1/ε∞ of exact exchange, and HISS is a double range-separated hybrid. Each site is an O that was chosen at random, apart from its cell's others. \"HSE06, relaxed\" is no single point, but has each structure converged again in HSE06. At each charge DFT relaxed starting structures about the site. Where a first round of those gave a form of the wanted sort, with an even number of electrons, a learned potential proposed more. The lowest form of that sort was taken, which needn't be the lowest in the cell. Where hops were searched, it then settled, step by step, into any lower minimum that it reaches with its charge kept, either over less than 0.2 eV or, if that minimum is no hop away, by a way no higher than its lowest hop. The film wasn't annealed about it. At −2 the added O is an oxide ion like the rest, and is taken to be the one that is left over when all O are matched to the perfect film's sites by the least movement. At 0 two O are bonded, as a peroxide. The first starts lay within about 3.5 Å of the chosen O, and were followed wherever they relaxed to. The charge −1, which has one hole within 4.2 Å of the added O, was searched from their forms. A single hole counts as trapped if two atoms have at least 0.45 of its spin in r²SCAN, by Hirshfeld's moments. r²SCAN tends to spread a hole, and to distort the film too little about it. It may find none where a hybrid would, and the hybrids' single points may bind one too weakly. That, or a missed form, would make the correlation energy U too low. So a hole was also relaxed in HSE06 directly, with the metals pushed back from one O near the defect, and the spin set there. It began from r²SCAN's lowest minimum, or from the form with no hole, and r²SCAN's starts may include its result. In \"HSE06, relaxed\", levels and comparisons between sites take the lower of the two forms, unless that hole went over 4.2 Å away. Where it's over 0.1 eV the lower, those comparisons leave out the other methods' values that involve this charge, as a film's means always do. They leave out those values in every method where HSE06's hole didn't stay at the defect, and r²SCAN's lies over 0.2 eV above one that spread or went elsewhere. A formation energy has the Fermi level at the same method's conduction edge, counts O from ½O₂ at rest, and has Kumagai and Oba's correction for a charge's images. A level (q/q′) is the Fermi level at which those charges' lowest forms tie. Unless they say otherwise, levels are counted from the same method's conduction edge in the perfect cell, with its atoms at rest, so a positive one is in the band. The valence edge is that cell's highest filled level, and a level under it means that the holes would rather be in the band. Two charges' forms may lie at different places, and what is calculated from both then includes the energy of that move. A site that has no such form, as one that traps nothing, has no value. Two sites that lead to one form count once. The methods share their sites, so they can agree on a difference that is only the sites' scatter. At 30 sites of ten such defects in three compositions, r²SCAN's search was repeated with up to twice the starts and other random shakes. Of their 55 forms, 51 kept their energy within 0.05 eV. The other four differed by 0.3 to 0.5 eV (20 to 35% of r²SCAN's mean gap), two each way, so a search can miss a lower form. In cells four times as large, relaxed again in r²SCAN at the lower cutoff and with no new search, 55 formation energies moved by 0.13 eV, and 39 levels by 0.12 (root mean squares; both about 9% of that gap). Those of charged added O, of two holes and of two trapped electrons moved by up to 0.5. At the same structures, 16 r²SCAN levels differed in VASP by 0.04 eV, and 47 formation energies by 0.08 (root mean squares; 3 and 6% of that gap). From each method's conduction edge, 27 two-electron levels of added O, and of N, F or Cl in an O's place, lay on average 0.60 eV higher in r²SCAN than in the RPA with G₀W₀'s edge, and 0.42 higher in HSE06 (20 and 14% of G₀W₀'s gap). DD-PBE0's and HISS's differed from the RPA's by 2 and 4% of it (root mean squares). No energy or level of this defect in an amorphous film was compared with a measurement, so those and their trends with composition are unchecked. We found no sound measured energy of a peroxide of In, Ga or Zn. In crystals, the enthalpies of making Li₂O₂, SrO₂ and BaO₂ from their metals' oxides and O₂ were compared with measured ones, at 298 K and with r²SCAN's harmonic modes. HSE06's were too high by 0.29 eV for each added O (a root mean square; 49% of their size), which misses our bar of 0.2 eV, DD-PBE0's by 49%, HISS's by 41% and r²SCAN's by 27%. HSE06's changes between metals were off by 17% of the measured changes, within our bar of 50%. HSE06's gap of amorphous InGaZnO₄ is 21% under measured ones, and DD-PBE0's and HISS's are 8 to 9% over."], "members": [{"member": "In:Ga:Zn = 1:0:1, cooled at 10 K/ps", "note": "Over 12 of 14 sites, with a standard error of about 0.08. Hops were searched at 14 sites, which lets a form settle lower.", "r²SCAN": -0.22, "HSE06": -0.33, "DD-PBE0": -0.93, "HISS": -1.29, "HSE06, relaxed": -0.41}, {"member": "In:Ga:Zn = 5:1:6, cooled at 10 K/ps", "note": "Over 12 of 14 sites, with a standard error of about 0.09. Hops were searched at 14 sites, which lets a form settle lower.", "r²SCAN": -0.51, "HSE06": -0.61, "DD-PBE0": -1.28, "HISS": -1.56, "HSE06, relaxed": -0.69}, {"member": "In:Ga:Zn = 2:1:3, cooled at 10 K/ps", "note": "Over 13 of 14 sites, with a standard error of about 0.10. Hops were searched at 14 sites, which lets a form settle lower.", "r²SCAN": -0.66, "HSE06": -0.76, "DD-PBE0": -1.46, "HISS": -1.67, "HSE06, relaxed": -0.82}, {"member": "In:Ga:Zn = 1:1:2, cooled at 30 K/ps", "note": "Over 13 of 16 sites, with a standard error of about 0.13. Hops were searched at 15 sites, which lets a form settle lower.", "r²SCAN": -1.0, "HSE06": -1.18, "DD-PBE0": -2.03, "HISS": -2.05, "HSE06, relaxed": -1.24}, {"member": "In:Ga:Zn = 0:1:1, cooled at 10 K/ps", "note": "Over 14 of 16 sites, with a standard error of about 0.10. Hops were searched at 14 sites, which lets a form settle lower.", "r²SCAN": -1.64, "HSE06": -1.92, "DD-PBE0": -3.0, "HISS": -2.8, "HSE06, relaxed": -1.95}], "agreement": {"margin": 0.18, "all methods": {"on_each_member's_sign": {"agree": 5, "disagree": 0}, "on_each_pair's_order": {"agree": 9, "disagree": 0, "too_close_to_tell": 1}}, "HSE06 against r²SCAN": {"on_each_member's_sign": {"agree": 5, "disagree": 0}, "on_each_pair's_order": {"agree": 9, "disagree": 0, "too_close_to_tell": 1}, "mean_difference": -0.154, "mean_absolute_difference_as_percent_of_the_mean_size": 19.1, "mean_absolute_difference_in_changes_between_members_as_percent_of_their_mean_size": 13.2}, "DD-PBE0 against r²SCAN": {"on_each_member's_sign": {"agree": 5, "disagree": 0}, "on_each_pair's_order": {"agree": 9, "disagree": 0, "too_close_to_tell": 1}, "mean_difference": -0.934, "mean_absolute_difference_as_percent_of_the_mean_size": 115.9, "mean_absolute_difference_in_changes_between_members_as_percent_of_their_mean_size": 46.8}, "HISS against r²SCAN": {"on_each_member's_sign": {"agree": 5, "disagree": 0}, "on_each_pair's_order": {"agree": 9, "disagree": 0, "too_close_to_tell": 1}, "mean_difference": -1.07, "mean_absolute_difference_as_percent_of_the_mean_size": 132.5, "mean_absolute_difference_in_changes_between_members_as_percent_of_their_mean_size": 9.6}, "HSE06, relaxed against r²SCAN": {"on_each_member's_sign": {"agree": 5, "disagree": 0}, "on_each_pair's_order": {"agree": 9, "disagree": 0, "too_close_to_tell": 1}, "mean_difference": -0.216, "mean_absolute_difference_as_percent_of_the_mean_size": 26.8, "mean_absolute_difference_in_changes_between_members_as_percent_of_their_mean_size": 10.8}}}]}